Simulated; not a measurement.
{"material": "Pt in Co at 900 K", "family": "solutes at the grain boundaries of liners, plugs and other chip metals", "design": {"metal": "Co", "solute": "Pt", "kelvin": 900}, "subject": "A solute's segregation to high-angle grain boundaries of a metal", "method": "The DFT code: r²SCAN with PAW at 420 eV and Gaussian smearing of 0.2 eV, extrapolated to none, with spin where the host is Co, and a starting spin on solutes that may keep one. One solute lies in a crystal of 96 to 128 atoms, or at one of three high-angle boundaries in a periodic bicrystal of 80 to 112. The learned potential PET-OMat (or PET-MAD, for Ti, and for O and F in Co, Mo and W) picks up to four sites at each, and DFT relaxes them. The boundaries' widths, the harmonic vibrations and the thermal expansion come from such a potential. White and Coghlan's isotherm combines the sites. Each energy is corrected, from DFT's stress, for the strain that the cell would release if the grain could swell or the boundary widen. The boundary's stiffness is the potential's.", "check_against_measurements": {"summary": "No usable free energy of one solute was found measured in any of these metals, so the checks are on others. On fourteen pairs in Cu, Ni, Al, Pt and Nb, the change between two solutes was 0.28 eV off, against 0.46 for predicting no change, and on ten in Fe it was 0.55 against 0.35, mostly since P and S were 1.1 and 0.7 eV too strong, with nearly every large change in the right direction. The measured values were about 0.6 of ours, so the error grows with the strength. Four pairs in hcp metals were checked, which is too few for a verdict. Ca and Y in Mg (−0.37 and −0.25 eV) were near the −0.32 and −0.27 that we derived from single boundaries' profiles (Mouhib 2024, whose own value from the peak is about −0.16, and Robson 2016). Co and Cr in Zr were too strong by 1.2 and 0.5 eV, against tracer diffusion's −0.07 and 0 (Corvalán Moya 2007), and the cause is unchecked. In an as-grown Ru film, which needn't be at equilibrium, one impurity that segregates in our calculation wasn't enriched at the boundaries (Wang and co-workers). Nothing checks the deepest site or the added volume, and the clean boundaries' energies, which the reports print, failed a check against hot metals, by threefold in W and Mo.", "properties": {"free energy of segregation to the boundaries": {"bar": "unchecked", "least_change_taken_as_resolved": "0.7 eV"}}, "failed": {"a clean boundary's energy": "an error in a change of 0.60 in the logarithm, against a bar of 0.30 and 0.50 for predicting no change"}}, "limits": "Three ordered boundaries stand for a polycrystal's. The sites fill independently, so solutes neither attract nor repel one another, beyond their own images 5 to 10 Å away. Whether the solute would dissolve or precipitate isn't tested. A site is set aside if the boundary rebuilds around it and stays so without the solute. In the small cell one grain can slide about 1 Å towards a solute. Such sites are kept, and their number is rough. A solute with no preference comes out near −0.05 eV, since the sites that are counted can make several monolayers. The boundaries in Ti, hcp Co and Au include twins or other boundaries of low energy, since some that are more general rebuild in the potential. r²SCAN in the DFT code gives hcp Co a fault of −75 mJ/m², against a measured 27 (Korner 1983), and magnetises Pd, which is held nonmagnetic here. The causes are unchecked. A solute with spin starts from one state in each cell, and no lower one is sought. In test cells of non-magnetic metals, of which only Cu's had a grain boundary, other starts lowered none by more than 0.13 eV, except Co in Au (0.7 eV). At the twist boundaries of Ti and hcp Co, the k-mesh lacks some of the cell's symmetry along its long axis, which the DFT code may warn of. The effect wasn't measured.", "values": [{"property": "volume that one dissolved atom adds", "value": 5.607, "unit": "Å³"}, {"property": "free energy of segregation to the boundaries", "value": -0.499, "unit": "eV"}, {"property": "segregation energy at the deepest site that was calculated", "value": -0.947, "unit": "eV"}], "free_energy_of_segregation_eV_by_kelvin": {"400": -0.569, "500": -0.558, "600": -0.545, "700": -0.531, "800": -0.515, "900": -0.499}, "report": "Co is fcc here, with a = 3.514 Å and a bulk modulus of 210 GPa, and is ferromagnetic, with 1.95 µB an atom.\nIn the grain, Pt (in place of one Co, 12 neighbours at 2.54 Å and the next at 3.53, +0.4 µB) changes the volume by +5.61 Å³, or +52% of one Co atom's. The learned potential PET-OMat relaxed that cell, and r²SCAN relaxed it further.\nThe energy to move one Pt from the grain to each site, without vibrations, so that a negative one attracts it. The learned potential PET-OMat picked and first relaxed these sites, and r²SCAN in the DFT code relaxed them further wherever its forces asked for that. A site's number names a place in that clean boundary, and is the same for every solute in this metal. Its count can take in other sites that are nearly alike.\n  Σ5(210) tilt, clean 1.48 J/m² at 0 K:\n    -0.90 eV, counted as 7.2 sites/nm² (in place of one Co, 0.0 Å from site 3, 12 neighbours at 2.60–2.64 Å and the next at 3.51, +0.4 µB)\n    -0.47 eV, counted as 14.5 sites/nm² (in place of one Co, 0.2 Å from site 2, 12 neighbours at 2.49–3.00 Å and the next at 3.31, +0.4 µB)\n    -0.24 eV, counted as 14.5 sites/nm² (in place of one Co, 0.1 Å from site 4, 12 neighbours at 2.48–2.60 Å and the next at 3.37, +0.4 µB)\n  Σ5(310) tilt, clean 1.42 J/m² at 0 K:\n    -0.95 eV, counted as 5.1 sites/nm² (in place of one Co, 0.0 Å from site 2, 14 neighbours at 2.60–2.77 Å and the next at 3.54, +0.3 µB)\n  Σ5(100) twist, clean 1.22 J/m² at 0 K:\n    -0.62 eV, counted as 6.5 sites/nm² (in place of one Co, with the grains slid, 12 neighbours at 2.59–2.61 Å and the next at 3.45, +0.3 µB)\n    -0.22 eV, counted as 19.4 sites/nm² (in place of one Co, 0.1 Å from site 6, with like sites only 2.45 Å apart, 12 neighbours at 2.48–2.59 Å and the next at 3.45, +0.4 µB)\nTo the three boundaries together, at 900 K and a quarter of a monolayer, the free energy of segregation is -0.50 eV. It would be -0.62 without the vibrations and thermal expansion, which are the learned potential's, on the structures that it relaxed.", "cells": [{"cell": "clean grain", "dft_version": "0.2.0", "k_mesh": [6, 6, 6], "energy_eV": -554207.6411889852, "stress_GPa": [[0.1289, 0.0, -0.0], [0.0, 0.1289, 0.0], [-0.0, 0.0, 0.1289]], "total_site_moment_bohr_magnetons": 210.28, "start_made_by": "the ideal lattice", "start_angstrom": {"symbols": ["Co", "Co", "Co", "Co", "Co", "Co", "Co", "Co", "Co", "Co", "Co", "Co", "Co", "Co", "Co", "Co", "Co", "Co", "Co", "Co", "Co", "Co", "Co", "Co", "Co", "Co", "Co", "Co", "Co", "Co", "Co", "Co", "Co", "Co", "Co", "Co", "Co", "Co", "Co", "Co", "Co", "Co", "Co", "Co", "Co", "Co", "Co", "Co", "Co", "Co", "Co", "Co", "Co", "Co", "Co", "Co", "Co", "Co", "Co", "Co", "Co", "Co", "Co", "Co", "Co", "Co", "Co", "Co", "Co", "Co", "Co", "Co", "Co", "Co", "Co", "Co", "Co", "Co", "Co", "Co", "Co", "Co", "Co", "Co", "Co", "Co", "Co", "Co", "Co", "Co", "Co", "Co", "Co", "Co", "Co", "Co", "Co", "Co", "Co", "Co", "Co", "Co", "Co", "Co", "Co", "Co", "Co", "Co"], "cell": [[10.5414, 0.0, 0.0], [0.0, 10.5414, 0.0], [0.0, 0.0, 10.5414]], "positions": [[0.0, 0.0, 0.0], [0.0, 1.7569, 1.7569], [1.7569, 0.0, 1.7569], [1.7569, 1.7569, 0.0], [0.0, 0.0, 3.5138], [0.0, 1.7569, 5.2707], [1.7569, 0.0, 5.2707], [1.7569, 1.7569, 3.5138], [0.0, 0.0, 7.0276], [0.0, 1.7569, 8.7845], [1.7569, 0.0, 8.7845], [1.7569, 1.7569, 7.0276], [0.0, 3.5138, 0.0], [0.0, 5.2707, 1.7569], [1.7569, 3.5138, 1.7569], [1.7569, 5.2707, 0.0], [0.0, 3.5138, 3.5138], [0.0, 5.2707, 5.2707], [1.7569, 3.5138, 5.2707], [1.7569, 5.2707, 3.5138], [0.0, 3.5138, 7.0276], [0.0, 5.2707, 8.7845], [1.7569, 3.5138, 8.7845], [1.7569, 5.2707, 7.0276], [0.0, 7.0276, 0.0], [0.0, 8.7845, 1.7569], [1.7569, 7.0276, 1.7569], [1.7569, 8.7845, 0.0], [0.0, 7.0276, 3.5138], [0.0, 8.7845, 5.2707], [1.7569, 7.0276, 5.2707], [1.7569, 8.7845, 3.5138], [0.0, 7.0276, 7.0276], [0.0, 8.7845, 8.7845], [1.7569, 7.0276, 8.7845], [1.7569, 8.7845, 7.0276], [3.5138, 0.0, 0.0], [3.5138, 1.7569, 1.7569], [5.2707, 0.0, 1.7569], [5.2707, 1.7569, 0.0], [3.5138, 0.0, 3.5138], [3.5138, 1.7569, 5.2707], [5.2707, 0.0, 5.2707], [5.2707, 1.7569, 3.5138], [3.5138, 0.0, 7.0276], [3.5138, 1.7569, 8.7845], [5.2707, 0.0, 8.7845], [5.2707, 1.7569, 7.0276], [3.5138, 3.5138, 0.0], [3.5138, 5.2707, 1.7569], [5.2707, 3.5138, 1.7569], [5.2707, 5.2707, 0.0], [3.5138, 3.5138, 3.5138], [3.5138, 5.2707, 5.2707], [5.2707, 3.5138, 5.2707], [5.2707, 5.2707, 3.5138], [3.5138, 3.5138, 7.0276], [3.5138, 5.2707, 8.7845], [5.2707, 3.5138, 8.7845], [5.2707, 5.2707, 7.0276], [3.5138, 7.0276, 0.0], [3.5138, 8.7845, 1.7569], [5.2707, 7.0276, 1.7569], [5.2707, 8.7845, 0.0], [3.5138, 7.0276, 3.5138], [3.5138, 8.7845, 5.2707], [5.2707, 7.0276, 5.2707], [5.2707, 8.7845, 3.5138], [3.5138, 7.0276, 7.0276], [3.5138, 8.7845, 8.7845], [5.2707, 7.0276, 8.7845], [5.2707, 8.7845, 7.0276], [7.0276, 0.0, 0.0], [7.0276, 1.7569, 1.7569], [8.7845, 0.0, 1.7569], [8.7845, 1.7569, 0.0], [7.0276, 0.0, 3.5138], [7.0276, 1.7569, 5.2707], [8.7845, 0.0, 5.2707], [8.7845, 1.7569, 3.5138], [7.0276, 0.0, 7.0276], [7.0276, 1.7569, 8.7845], [8.7845, 0.0, 8.7845], [8.7845, 1.7569, 7.0276], [7.0276, 3.5138, 0.0], [7.0276, 5.2707, 1.7569], [8.7845, 3.5138, 1.7569], [8.7845, 5.2707, 0.0], [7.0276, 3.5138, 3.5138], [7.0276, 5.2707, 5.2707], [8.7845, 3.5138, 5.2707], [8.7845, 5.2707, 3.5138], [7.0276, 3.5138, 7.0276], [7.0276, 5.2707, 8.7845], [8.7845, 3.5138, 8.7845], [8.7845, 5.2707, 7.0276], [7.0276, 7.0276, 0.0], [7.0276, 8.7845, 1.7569], [8.7845, 7.0276, 1.7569], [8.7845, 8.7845, 0.0], [7.0276, 7.0276, 3.5138], [7.0276, 8.7845, 5.2707], [8.7845, 7.0276, 5.2707], [8.7845, 8.7845, 3.5138], [7.0276, 7.0276, 7.0276], [7.0276, 8.7845, 8.7845], [8.7845, 7.0276, 8.7845], [8.7845, 8.7845, 7.0276]]}, "relaxed_by_dft_angstrom": {"symbols": ["Co", "Co", "Co", "Co", "Co", "Co", "Co", "Co", "Co", "Co", "Co", "Co", "Co", "Co", "Co", "Co", "Co", "Co", "Co", "Co", "Co", "Co", "Co", "Co", "Co", "Co", "Co", "Co", "Co", "Co", "Co", "Co", "Co", "Co", "Co", "Co", "Co", "Co", "Co", "Co", "Co", "Co", "Co", "Co", "Co", "Co", "Co", "Co", "Co", "Co", "Co", "Co", "Co", "Co", "Co", "Co", "Co", "Co", "Co", "Co", "Co", "Co", "Co", "Co", "Co", "Co", "Co", "Co", "Co", "Co", "Co", "Co", "Co", "Co", "Co", "Co", "Co", "Co", "Co", "Co", "Co", "Co", "Co", "Co", "Co", "Co", "Co", "Co", "Co", "Co", "Co", "Co", "Co", "Co", "Co", "Co", "Co", "Co", "Co", "Co", "Co", "Co", "Co", "Co", "Co", "Co", "Co", "Co"], "cell": [[10.5414, 0.0, 0.0], [0.0, 10.5414, 0.0], [0.0, 0.0, 10.5414]], "positions": [[0.0, 0.0, 0.0], [0.0, 1.7569, 1.7569], [1.7569, 0.0, 1.7569], [1.7569, 1.7569, 0.0], [0.0, 0.0, 3.5138], [0.0, 1.7569, 5.2707], [1.7569, 0.0, 5.2707], [1.7569, 1.7569, 3.5138], [0.0, 0.0, 7.0276], [0.0, 1.7569, 8.7845], [1.7569, 0.0, 8.7845], [1.7569, 1.7569, 7.0276], [0.0, 3.5138, 0.0], [0.0, 5.2707, 1.7569], [1.7569, 3.5138, 1.7569], [1.7569, 5.2707, 0.0], [0.0, 3.5138, 3.5138], [0.0, 5.2707, 5.2707], [1.7569, 3.5138, 5.2707], [1.7569, 5.2707, 3.5138], [0.0, 3.5138, 7.0276], [0.0, 5.2707, 8.7845], [1.7569, 3.5138, 8.7845], [1.7569, 5.2707, 7.0276], [0.0, 7.0276, 0.0], [0.0, 8.7845, 1.7569], [1.7569, 7.0276, 1.7569], [1.7569, 8.7845, 0.0], [0.0, 7.0276, 3.5138], [0.0, 8.7845, 5.2707], [1.7569, 7.0276, 5.2707], [1.7569, 8.7845, 3.5138], [0.0, 7.0276, 7.0276], [0.0, 8.7845, 8.7845], [1.7569, 7.0276, 8.7845], [1.7569, 8.7845, 7.0276], [3.5138, 0.0, 0.0], [3.5138, 1.7569, 1.7569], [5.2707, 0.0, 1.7569], [5.2707, 1.7569, 0.0], [3.5138, 0.0, 3.5138], [3.5138, 1.7569, 5.2707], [5.2707, 0.0, 5.2707], [5.2707, 1.7569, 3.5138], [3.5138, 0.0, 7.0276], [3.5138, 1.7569, 8.7845], [5.2707, 0.0, 8.7845], [5.2707, 1.7569, 7.0276], [3.5138, 3.5138, 0.0], [3.5138, 5.2707, 1.7569], [5.2707, 3.5138, 1.7569], [5.2707, 5.2707, 0.0], [3.5138, 3.5138, 3.5138], [3.5138, 5.2707, 5.2707], [5.2707, 3.5138, 5.2707], [5.2707, 5.2707, 3.5138], [3.5138, 3.5138, 7.0276], [3.5138, 5.2707, 8.7845], [5.2707, 3.5138, 8.7845], [5.2707, 5.2707, 7.0276], [3.5138, 7.0276, 0.0], [3.5138, 8.7845, 1.7569], [5.2707, 7.0276, 1.7569], [5.2707, 8.7845, 0.0], [3.5138, 7.0276, 3.5138], [3.5138, 8.7845, 5.2707], [5.2707, 7.0276, 5.2707], [5.2707, 8.7845, 3.5138], [3.5138, 7.0276, 7.0276], [3.5138, 8.7845, 8.7845], [5.2707, 7.0276, 8.7845], [5.2707, 8.7845, 7.0276], [7.0276, 0.0, 0.0], [7.0276, 1.7569, 1.7569], [8.7845, 0.0, 1.7569], [8.7845, 1.7569, 0.0], [7.0276, 0.0, 3.5138], [7.0276, 1.7569, 5.2707], [8.7845, 0.0, 5.2707], [8.7845, 1.7569, 3.5138], [7.0276, 0.0, 7.0276], [7.0276, 1.7569, 8.7845], [8.7845, 0.0, 8.7845], [8.7845, 1.7569, 7.0276], [7.0276, 3.5138, 0.0], [7.0276, 5.2707, 1.7569], [8.7845, 3.5138, 1.7569], [8.7845, 5.2707, 0.0], [7.0276, 3.5138, 3.5138], [7.0276, 5.2707, 5.2707], [8.7845, 3.5138, 5.2707], [8.7845, 5.2707, 3.5138], [7.0276, 3.5138, 7.0276], [7.0276, 5.2707, 8.7845], [8.7845, 3.5138, 8.7845], [8.7845, 5.2707, 7.0276], [7.0276, 7.0276, 0.0], [7.0276, 8.7845, 1.7569], [8.7845, 7.0276, 1.7569], [8.7845, 8.7845, 0.0], [7.0276, 7.0276, 3.5138], [7.0276, 8.7845, 5.2707], [8.7845, 7.0276, 5.2707], [8.7845, 8.7845, 3.5138], [7.0276, 7.0276, 7.0276], [7.0276, 8.7845, 8.7845], [8.7845, 7.0276, 8.7845], [8.7845, 8.7845, 7.0276]]}}, {"cell": "grain with one Pt", "site": "in place of one Co, 12 neighbours at 2.54 Å and the next at 3.53, +0.4 µB", "energy_from_the_grain_eV": 0.0, "dft_version": "0.2.0", "k_mesh": [6, 6, 6], "energy_eV": -561612.8211493167, "stress_GPa": [[-0.8759, -0.0, -0.0], [-0.0, -0.8759, -0.0], [-0.0, -0.0, -0.8759]], "total_site_moment_bohr_magnetons": 208.87, "start_made_by": "relaxation in the learned potential PET-OMat", "start_angstrom": {"symbols": ["Pt", "Co", "Co", "Co", "Co", "Co", "Co", "Co", "Co", "Co", "Co", "Co", "Co", "Co", "Co", "Co", "Co", "Co", "Co", "Co", "Co", "Co", "Co", "Co", "Co", "Co", "Co", "Co", "Co", "Co", "Co", "Co", "Co", "Co", "Co", "Co", "Co", "Co", "Co", "Co", "Co", "Co", "Co", "Co", "Co", "Co", "Co", "Co", "Co", "Co", "Co", "Co", "Co", "Co", "Co", "Co", "Co", "Co", "Co", "Co", "Co", "Co", "Co", "Co", "Co", "Co", "Co", "Co", "Co", "Co", "Co", "Co", "Co", "Co", "Co", "Co", "Co", "Co", "Co", "Co", "Co", "Co", "Co", "Co", "Co", "Co", "Co", "Co", "Co", "Co", "Co", "Co", "Co", "Co", "Co", "Co", "Co", "Co", "Co", "Co", "Co", "Co", "Co", "Co", "Co", "Co", "Co", "Co"], "cell": [[10.5414, 0.0, 0.0], [0.0, 10.5414, 0.0], [0.0, 0.0, 10.5414]], "positions": [[0.001141, 0.002503, 0.005775], [0.001141, 1.803356, 1.806628], [1.801995, 0.002503, 1.806628], [1.801995, 1.803356, 0.005775], [0.001141, 0.002503, 3.526021], [0.001141, 1.761258, 5.276475], [1.759897, 0.002503, 5.276475], [1.763709, 1.765071, 3.527447], [0.001141, 0.002503, 7.02693], [0.001141, 1.803356, 8.746322], [1.801995, 0.002503, 8.746322], [1.763709, 1.765071, 7.025504], [0.001141, 3.522749, 0.005775], [0.001141, 5.273203, 1.76453], [1.763709, 3.524175, 1.768343], [1.759897, 5.273203, 0.005775], [0.001141, 3.526135, 3.529407], [0.001141, 5.273203, 5.276475], [1.761386, 3.520391, 5.276475], [1.761386, 5.273203, 3.523663], [0.001141, 3.526135, 7.023543], [0.001141, 5.273203, 8.78842], [1.763709, 3.524175, 8.784607], [1.761386, 5.273203, 7.029287], [0.001141, 7.023658, 0.005775], [0.001141, 8.74305, 1.806628], [1.763709, 7.022232, 1.768343], [1.801995, 8.74305, 0.005775], [0.001141, 7.020271, 3.529407], [0.001141, 8.785148, 5.276475], [1.761386, 7.026015, 5.276475], [1.763709, 8.781335, 3.527447], [0.001141, 7.020271, 7.023543], [0.001141, 8.74305, 8.746322], [1.763709, 7.022232, 8.784607], [1.763709, 8.781335, 7.025504], [3.521387, 0.002503, 0.005775], [3.522813, 1.765071, 1.768343], [5.271841, 0.002503, 1.76453], [5.271841, 1.761258, 0.005775], [3.524773, 0.002503, 3.529407], [3.51903, 1.762748, 5.276475], [5.271841, 0.002503, 5.276475], [5.271841, 1.762748, 3.523663], [3.524773, 0.002503, 7.023543], [3.522813, 1.765071, 8.784607], [5.271841, 0.002503, 8.78842], [5.271841, 1.762748, 7.029287], [3.524773, 3.526135, 0.005775], [3.51903, 5.273203, 1.76602], [5.271841, 3.520391, 1.76602], [5.271841, 5.273203, 0.005775], [3.518075, 3.519437, 3.522709], [3.517088, 5.273203, 5.276475], [5.271841, 3.518449, 5.276475], [5.271841, 5.273203, 3.521721], [3.518075, 3.519437, 7.030241], [3.51903, 5.273203, 8.78693], [5.271841, 3.520391, 8.78693], [5.271841, 5.273203, 7.031229], [3.524773, 7.020271, 0.005775], [3.522813, 8.781335, 1.768343], [5.271841, 7.026015, 1.76602], [5.271841, 8.785148, 0.005775], [3.518075, 7.026969, 3.522709], [3.51903, 8.783658, 5.276475], [5.271841, 7.027957, 5.276475], [5.271841, 8.783658, 3.523663], [3.518075, 7.026969, 7.030241], [3.522813, 8.781335, 8.784607], [5.271841, 7.026015, 8.78693], [5.271841, 8.783658, 7.029287], [7.022296, 0.002503, 0.005775], [7.02087, 1.765071, 1.768343], [8.741688, 0.002503, 1.806628], [8.741688, 1.803356, 0.005775], [7.01891, 0.002503, 3.529407], [7.024653, 1.762748, 5.276475], [8.783786, 0.002503, 5.276475], [8.779974, 1.765071, 3.527447], [7.01891, 0.002503, 7.023543], [7.02087, 1.765071, 8.784607], [8.741688, 0.002503, 8.746322], [8.779974, 1.765071, 7.025504], [7.01891, 3.526135, 0.005775], [7.024653, 5.273203, 1.76602], [8.779974, 3.524175, 1.768343], [8.783786, 5.273203, 0.005775], [7.025608, 3.519437, 3.522709], [7.026595, 5.273203, 5.276475], [8.782297, 3.520391, 5.276475], [8.782297, 5.273203, 3.523663], [7.025608, 3.519437, 7.030241], [7.024653, 5.273203, 8.78693], [8.779974, 3.524175, 8.784607], [8.782297, 5.273203, 7.029287], [7.01891, 7.020271, 0.005775], [7.02087, 8.781335, 1.768343], [8.779974, 7.022232, 1.768343], [8.741688, 8.74305, 0.005775], [7.025608, 7.026969, 3.522709], [7.024653, 8.783658, 5.276475], [8.782297, 7.026015, 5.276475], [8.779974, 8.781335, 3.527447], [7.025608, 7.026969, 7.030241], [7.02087, 8.781335, 8.784607], [8.779974, 7.022232, 8.784607], [8.779974, 8.781335, 7.025504]]}, "relaxed_by_dft_angstrom": {"symbols": ["Pt", "Co", "Co", "Co", "Co", "Co", "Co", "Co", "Co", "Co", "Co", "Co", "Co", "Co", "Co", "Co", "Co", "Co", "Co", "Co", "Co", "Co", "Co", "Co", "Co", "Co", "Co", "Co", "Co", "Co", "Co", "Co", "Co", "Co", "Co", "Co", "Co", "Co", "Co", "Co", "Co", "Co", "Co", "Co", "Co", "Co", "Co", "Co", "Co", "Co", "Co", "Co", "Co", "Co", "Co", "Co", "Co", "Co", "Co", "Co", "Co", "Co", "Co", "Co", "Co", "Co", "Co", "Co", "Co", "Co", "Co", "Co", "Co", "Co", "Co", "Co", "Co", "Co", "Co", "Co", "Co", "Co", "Co", "Co", "Co", "Co", "Co", "Co", "Co", "Co", "Co", "Co", "Co", "Co", "Co", "Co", "Co", "Co", "Co", "Co", "Co", "Co", "Co", "Co", "Co", "Co", "Co", "Co"], "cell": [[10.5414, 0.0, 0.0], [0.0, 10.5414, 0.0], [0.0, 0.0, 10.5414]], "positions": [[0.001141, 0.002503, 0.005775], [0.001141, 1.796159, 1.799431], [1.794797, 0.002503, 1.799431], [1.794797, 1.796159, 0.005775], [0.001141, 0.002503, 3.531852], [0.001141, 1.762942, 5.276475], [1.76158, 0.002503, 5.276475], [1.764108, 1.765469, 3.527728], [0.001141, 0.002503, 7.021098], [0.001141, 1.796159, 8.753519], [1.794797, 0.002503, 8.753519], [1.764108, 1.765469, 7.025222], [0.001141, 3.52858, 0.005775], [0.001141, 5.273203, 1.766214], [1.764108, 3.524456, 1.768741], [1.76158, 5.273203, 0.005775], [0.001141, 3.525909, 3.529181], [0.001141, 5.273203, 5.276475], [1.76141, 3.519912, 5.276475], [1.76141, 5.273203, 3.523184], [0.001141, 3.525909, 7.02377], [0.001141, 5.273203, 8.786736], [1.764108, 3.524456, 8.784209], [1.76141, 5.273203, 7.029766], [0.001141, 7.017826, 0.005775], [0.001141, 8.750247, 1.799431], [1.764108, 7.02195, 1.768741], [1.794797, 8.750247, 0.005775], [0.001141, 7.020498, 3.529181], [0.001141, 8.783464, 5.276475], [1.76141, 7.026494, 5.276475], [1.764108, 8.780937, 3.527728], [0.001141, 7.020498, 7.02377], [0.001141, 8.750247, 8.753519], [1.764108, 7.02195, 8.784209], [1.764108, 8.780937, 7.025222], [3.527218, 0.002503, 0.005775], [3.523094, 1.765469, 1.768741], [5.271841, 0.002503, 1.766214], [5.271841, 1.762942, 0.005775], [3.524547, 0.002503, 3.529181], [3.51855, 1.762772, 5.276475], [5.271841, 0.002503, 5.276475], [5.271841, 1.762772, 3.523184], [3.524547, 0.002503, 7.02377], [3.523094, 1.765469, 8.784209], [5.271841, 0.002503, 8.786736], [5.271841, 1.762772, 7.029766], [3.524547, 3.525909, 0.005775], [3.51855, 5.273203, 1.766044], [5.271841, 3.519912, 1.766044], [5.271841, 5.273203, 0.005775], [3.51805, 3.519412, 3.522684], [3.518407, 5.273203, 5.276475], [5.271841, 3.519769, 5.276475], [5.271841, 5.273203, 3.523041], [3.51805, 3.519412, 7.030266], [3.51855, 5.273203, 8.786906], [5.271841, 3.519912, 8.786906], [5.271841, 5.273203, 7.029909], [3.524547, 7.020498, 0.005775], [3.523094, 8.780937, 1.768741], [5.271841, 7.026494, 1.766044], [5.271841, 8.783464, 0.005775], [3.51805, 7.026994, 3.522684], [3.51855, 8.783634, 5.276475], [5.271841, 7.026637, 5.276475], [5.271841, 8.783634, 3.523184], [3.51805, 7.026994, 7.030266], [3.523094, 8.780937, 8.784209], [5.271841, 7.026494, 8.786906], [5.271841, 8.783634, 7.029766], [7.016464, 0.002503, 0.005775], [7.020588, 1.765469, 1.768741], [8.748885, 0.002503, 1.799431], [8.748885, 1.796159, 0.005775], [7.019136, 0.002503, 3.529181], [7.025132, 1.762772, 5.276475], [8.782103, 0.002503, 5.276475], [8.779575, 1.765469, 3.527728], [7.019136, 0.002503, 7.02377], [7.020588, 1.765469, 8.784209], [8.748885, 0.002503, 8.753519], [8.779575, 1.765469, 7.025222], [7.019136, 3.525909, 0.005775], [7.025132, 5.273203, 1.766044], [8.779575, 3.524456, 1.768741], [8.782103, 5.273203, 0.005775], [7.025632, 3.519412, 3.522684], [7.025275, 5.273203, 5.276475], [8.782273, 3.519912, 5.276475], [8.782273, 5.273203, 3.523184], [7.025632, 3.519412, 7.030266], [7.025132, 5.273203, 8.786906], [8.779575, 3.524456, 8.784209], [8.782273, 5.273203, 7.029766], [7.019136, 7.020498, 0.005775], [7.020588, 8.780937, 1.768741], [8.779575, 7.02195, 1.768741], [8.748885, 8.750247, 0.005775], [7.025632, 7.026994, 3.522684], [7.025132, 8.783634, 5.276475], [8.782273, 7.026494, 5.276475], [8.779575, 8.780937, 3.527728], [7.025632, 7.026994, 7.030266], [7.020588, 8.780937, 8.784209], [8.779575, 7.02195, 8.784209], [8.779575, 8.780937, 7.025222]]}}, {"cell": "clean Σ5(210) tilt boundary", "dft_version": "0.2.0", "k_mesh": [5, 4, 2], "energy_eV": -451566.4246210194, "stress_GPa": [[1.6314, -0.0106, 0.0351], [-0.0106, 3.216, 0.0229], [0.0351, 0.0229, 0.1059]], "total_site_moment_bohr_magnetons": 171.86, "start_made_by": "relaxation in the learned potential PET-OMat", "start_angstrom": {"symbols": ["Co", "Co", "Co", "Co", "Co", "Co", "Co", "Co", "Co", "Co", "Co", "Co", "Co", "Co", "Co", "Co", "Co", "Co", "Co", "Co", "Co", "Co", "Co", "Co", "Co", "Co", "Co", "Co", "Co", "Co", "Co", "Co", "Co", "Co", "Co", "Co", "Co", "Co", "Co", "Co", "Co", "Co", "Co", "Co", "Co", "Co", "Co", "Co", "Co", "Co", "Co", "Co", "Co", "Co", "Co", "Co", "Co", "Co", "Co", "Co", "Co", "Co", "Co", "Co", "Co", "Co", "Co", "Co", "Co", "Co", "Co", "Co", "Co", "Co", "Co", "Co", "Co", "Co", "Co", "Co", "Co", "Co", "Co", "Co", "Co", "Co", "Co", "Co"], "cell": [[7.0276, 0.0, 0.0], [0.0, 7.857096, -0.0], [-1.7569, -0.78571, 17.805987]], "positions": [[1.753147, 3.133728, 14.070207], [3.510207, 4.693011, 14.590036], [1.753363, 6.259583, 15.442981], [1.753302, 3.944539, 16.295298], [3.510115, 5.486709, 17.005949], [5.267083, -0.78548, 17.817278], [1.753352, 1.585137, 0.82262], [3.510165, 3.127307, 1.533271], [3.510104, 0.812263, 2.385587], [1.75326, 2.378835, 3.238532], [3.510319, 3.938118, 3.758361], [1.752694, 5.520577, 12.975297], [1.753119, 3.137698, 11.877654], [3.509909, 4.696283, 11.354159], [3.509965, 2.325697, 10.513047], [1.753144, 3.947771, 9.649158], [1.753283, 1.571649, 8.914284], [3.510322, 3.124075, 8.17941], [1.753502, 4.74615, 7.315522], [1.753558, 2.375563, 6.474409], [3.510348, 3.934149, 5.950914], [3.510773, 1.551269, 4.853271], [3.510047, 7.062276, 14.070207], [5.267107, 0.764463, 14.590036], [3.510263, 2.331036, 15.442981], [3.510202, 0.015991, 16.295298], [5.267015, 1.558161, 17.005949], [-0.003617, 3.143068, 17.817278], [3.510252, 5.513685, 0.82262], [5.267065, 7.055855, 1.533271], [5.267004, 4.740811, 2.385587], [3.51016, 6.307383, 3.238532], [5.267219, 0.00957, 3.758361], [3.509594, 1.59203, 12.975297], [3.510019, 7.066245, 11.877654], [5.266809, 0.767735, 11.354159], [5.266865, 6.254244, 10.513047], [3.510044, 0.019223, 9.649158], [3.510183, 5.500197, 8.914284], [5.267222, 7.052623, 8.17941], [3.510402, 0.817602, 7.315522], [3.510458, 6.304111, 6.474409], [5.267248, 0.005601, 5.950914], [5.267673, 5.479817, 4.853271], [5.266947, 3.133728, 14.070207], [-0.003593, 4.693011, 14.590036], [5.267163, 6.259583, 15.442981], [5.267102, 3.944539, 16.295298], [-0.003685, 5.486709, 17.005949], [1.753283, -0.78548, 17.817278], [5.267152, 1.585137, 0.82262], [-0.003635, 3.127307, 1.533271], [-0.003696, 0.812263, 2.385587], [5.26706, 2.378835, 3.238532], [-0.003481, 3.938118, 3.758361], [5.266494, 5.520577, 12.975297], [5.266919, 3.137698, 11.877654], [-0.003891, 4.696283, 11.354159], [-0.003835, 2.325697, 10.513047], [5.266944, 3.947771, 9.649158], [5.267083, 1.571649, 8.914284], [-0.003478, 3.124075, 8.17941], [5.267302, 4.74615, 7.315522], [5.267358, 2.375563, 6.474409], [-0.003452, 3.934149, 5.950914], [-0.003027, 1.551269, 4.853271], [-0.003753, 7.062276, 14.070207], [1.753307, 0.764463, 14.590036], [-0.003537, 2.331036, 15.442981], [-0.003598, 0.015991, 16.295298], [1.753215, 1.558161, 17.005949], [3.510183, 3.143068, 17.817278], [-0.003548, 5.513685, 0.82262], [1.753265, 7.055855, 1.533271], [1.753204, 4.740811, 2.385587], [-0.00364, 6.307383, 3.238532], [1.753419, 0.00957, 3.758361], [-0.004206, 1.59203, 12.975297], [-0.003781, 7.066245, 11.877654], [1.753009, 0.767735, 11.354159], [1.753065, 6.254244, 10.513047], [-0.003756, 0.019223, 9.649158], [-0.003617, 5.500197, 8.914284], [1.753422, 7.052623, 8.17941], [-0.003398, 0.817602, 7.315522], [-0.003342, 6.304111, 6.474409], [1.753448, 0.005601, 5.950914], [1.753873, 5.479817, 4.853271]]}, "relaxed_by_dft_angstrom": {"symbols": ["Co", "Co", "Co", "Co", "Co", "Co", "Co", "Co", "Co", "Co", "Co", "Co", "Co", "Co", "Co", "Co", "Co", "Co", "Co", "Co", "Co", "Co", "Co", "Co", "Co", "Co", "Co", "Co", "Co", "Co", "Co", "Co", "Co", "Co", "Co", "Co", "Co", "Co", "Co", "Co", "Co", "Co", "Co", "Co", "Co", "Co", "Co", "Co", "Co", "Co", "Co", "Co", "Co", "Co", "Co", "Co", "Co", "Co", "Co", "Co", "Co", "Co", "Co", "Co", "Co", "Co", "Co", "Co", "Co", "Co", "Co", "Co", "Co", "Co", "Co", "Co", "Co", "Co", "Co", "Co", "Co", "Co", "Co", "Co", "Co", "Co", "Co", "Co"], "cell": [[7.0276, 0.0, 0.0], [0.0, 7.857096, 0.0], [-1.7569, -0.78571, 17.805987]], "positions": [[1.753403, 3.126752, 14.063715], [3.510309, 4.68473, 14.605615], [1.753304, 6.254845, 15.459917], [1.75337, 3.94184, 16.287407], [3.510266, 5.491234, 17.007361], [5.267083, -0.78548, 17.817278], [1.753201, 1.580612, 0.821207], [3.510097, 3.130007, 1.541161], [3.510163, 0.817001, 2.368651], [1.753158, 2.387116, 3.222953], [3.510063, 3.945094, 3.764853], [1.753025, 5.52484, 12.976732], [1.752983, 3.131037, 11.879602], [3.509924, 4.687573, 11.351225], [3.509956, 2.321942, 10.498071], [1.753191, 3.946679, 9.653115], [1.753283, 1.571649, 8.914284], [3.510276, 3.125167, 8.175454], [1.753511, 4.749904, 7.330497], [1.753543, 2.384273, 6.477343], [3.510484, 3.940809, 5.948966], [3.510442, 1.547006, 4.851836], [3.510303, 7.0553, 14.063715], [5.267209, 0.756182, 14.605615], [3.510204, 2.326297, 15.459917], [3.51027, 0.013292, 16.287407], [5.267166, 1.562686, 17.007361], [-0.003617, 3.143068, 17.817278], [3.510101, 5.50916, 0.821207], [5.266997, 7.058555, 1.541161], [5.267063, 4.745549, 2.368651], [3.510058, 6.315664, 3.222953], [5.266963, 0.016546, 3.764853], [3.509925, 1.596292, 12.976732], [3.509883, 7.059585, 11.879602], [5.266824, 0.759025, 11.351225], [5.266856, 6.25049, 10.498071], [3.510091, 0.018131, 9.653115], [3.510183, 5.500197, 8.914284], [5.267176, 7.053715, 8.175454], [3.510411, 0.821356, 7.330497], [3.510443, 6.312821, 6.477343], [5.267384, 0.012261, 5.948966], [5.267342, 5.475554, 4.851836], [5.267203, 3.126752, 14.063715], [-0.003491, 4.68473, 14.605615], [5.267104, 6.254845, 15.459917], [5.26717, 3.94184, 16.287407], [-0.003534, 5.491234, 17.007361], [1.753283, -0.78548, 17.817278], [5.267001, 1.580612, 0.821207], [-0.003703, 3.130007, 1.541161], [-0.003637, 0.817001, 2.368651], [5.266958, 2.387116, 3.222953], [-0.003737, 3.945094, 3.764853], [5.266825, 5.52484, 12.976732], [5.266783, 3.131037, 11.879602], [-0.003876, 4.687573, 11.351225], [-0.003844, 2.321942, 10.498071], [5.266991, 3.946679, 9.653115], [5.267083, 1.571649, 8.914284], [-0.003524, 3.125167, 8.175454], [5.267311, 4.749904, 7.330497], [5.267343, 2.384273, 6.477343], [-0.003316, 3.940809, 5.948966], [-0.003358, 1.547006, 4.851836], [-0.003497, 7.0553, 14.063715], [1.753409, 0.756182, 14.605615], [-0.003596, 2.326297, 15.459917], [-0.00353, 0.013292, 16.287407], [1.753366, 1.562686, 17.007361], [3.510183, 3.143068, 17.817278], [-0.003699, 5.50916, 0.821207], [1.753197, 7.058555, 1.541161], [1.753263, 4.745549, 2.368651], [-0.003742, 6.315664, 3.222953], [1.753163, 0.016546, 3.764853], [-0.003875, 1.596292, 12.976732], [-0.003917, 7.059585, 11.879602], [1.753024, 0.759025, 11.351225], [1.753056, 6.25049, 10.498071], [-0.003709, 0.018131, 9.653115], [-0.003617, 5.500197, 8.914284], [1.753376, 7.053715, 8.175454], [-0.003389, 0.821356, 7.330497], [-0.003357, 6.312821, 6.477343], [1.753584, 0.012261, 5.948966], [1.753542, 5.475554, 4.851836]]}}, {"cell": "Σ5(210) tilt boundary with one Pt", "site": "in place of one Co, 0.0 Å from site 3, 12 neighbours at 2.60–2.64 Å and the next at 3.51, +0.4 µB", "energy_from_the_grain_eV": -0.903, "dft_version": "0.2.0", "k_mesh": [5, 4, 2], "energy_eV": -458972.5115707563, "stress_GPa": [[0.6943, -0.0077, 0.0371], [-0.0077, 2.4736, -0.0072], [0.0371, -0.0072, -0.9508]], "total_site_moment_bohr_magnetons": 170.37, "start_made_by": "relaxation in the learned potential PET-OMat", "start_angstrom": {"symbols": ["Co", "Co", "Co", "Co", "Co", "Co", "Co", "Co", "Co", "Co", "Co", "Co", "Co", "Co", "Co", "Co", "Co", "Co", "Co", "Co", "Co", "Co", "Co", "Co", "Co", "Co", "Co", "Co", "Co", "Co", "Co", "Co", "Co", "Co", "Co", "Co", "Co", "Co", "Co", "Co", "Co", "Co", "Co", "Co", "Co", "Co", "Co", "Co", "Co", "Co", "Co", "Co", "Co", "Co", "Co", "Co", "Co", "Co", "Co", "Co", "Co", "Co", "Co", "Co", "Co", "Co", "Co", "Co", "Co", "Co", "Co", "Co", "Co", "Co", "Co", "Co", "Co", "Pt", "Co", "Co", "Co", "Co", "Co", "Co", "Co", "Co", "Co", "Co"], "cell": [[7.0276, 0.0, 0.0], [0.0, 7.857096, 0.0], [-1.7569, -0.78571, 17.805987]], "positions": [[1.789104, 3.145293, 14.086085], [3.509975, 4.694669, 14.648137], [1.750821, 6.249845, 15.479553], [1.749828, 3.939781, 16.313478], [3.509872, 5.486502, 17.031921], [5.269756, -0.791121, 17.838146], [1.752909, 1.580892, 0.841024], [3.510113, 3.131578, 1.563164], [3.509843, 0.820562, 2.380922], [1.753046, 2.392731, 3.23962], [3.509982, 3.953099, 3.773142], [1.765509, 5.520267, 12.981292], [1.788129, 3.151109, 11.870015], [3.509552, 4.701218, 11.318743], [3.510259, 2.3314, 10.467566], [1.750651, 3.950365, 9.640466], [1.753571, 1.578099, 8.888004], [3.510336, 3.131899, 8.159701], [1.752393, 4.757056, 7.324326], [1.753526, 2.395907, 6.456628], [3.510909, 3.954419, 5.948779], [3.51044, 1.551128, 4.851661], [3.510631, 7.050274, 14.072648], [5.226801, 0.753354, 14.690514], [3.509896, 2.330868, 15.504136], [3.509814, 0.000426, 16.31841], [5.267301, 1.560253, 17.042779], [-0.003929, 3.141821, 17.84507], [3.50923, 5.50875, 0.841652], [5.266576, 7.059448, 1.556613], [5.266477, 4.751041, 2.384832], [3.510004, 6.32223, 3.238212], [5.266964, 0.023012, 3.77105], [3.510076, 1.579132, 12.980905], [3.51022, 7.05831, 11.881625], [5.228509, 0.760766, 11.274319], [5.268684, 6.250602, 10.489974], [3.510383, 0.012936, 9.633591], [3.510319, 5.503956, 8.899809], [5.270959, 7.05439, 8.166595], [3.510453, 0.828904, 7.321155], [3.51019, 6.323179, 6.468265], [5.268723, 0.020756, 5.94974], [5.268365, 5.484201, 4.855177], [5.230981, 3.145131, 14.086269], [-0.003919, 4.678318, 14.613072], [5.269167, 6.249828, 15.480161], [5.270219, 3.939861, 16.31352], [-0.003681, 5.486104, 17.024519], [1.750009, -0.791058, 17.837979], [5.266753, 1.579587, 0.841707], [-0.004273, 3.131483, 1.562468], [-0.003561, 0.820756, 2.381174], [5.266573, 2.393199, 3.240859], [-0.003712, 3.953359, 3.771388], [5.254582, 5.520082, 12.981643], [5.232332, 3.151925, 11.870021], [-0.003913, 4.684119, 11.354328], [-0.004084, 2.340137, 10.46024], [5.270008, 3.950349, 9.640162], [5.267224, 1.578257, 8.88774], [-0.003236, 3.131534, 8.159327], [5.268735, 4.756947, 7.324307], [5.266675, 2.395853, 6.456809], [-0.002944, 3.952793, 5.945923], [-0.003008, 1.551413, 4.851814], [-0.003676, 7.030879, 14.08332], [1.793312, 0.7534, 14.690132], [-0.00379, 2.339739, 15.508763], [-0.003603, 0.00674, 16.312424], [1.752673, 1.560513, 17.042964], [3.509817, 3.142756, 17.84564], [-0.003442, 5.508688, 0.841559], [1.752927, 7.058503, 1.554635], [1.753427, 4.751035, 2.385844], [-0.004164, 6.322621, 3.237039], [1.75323, 0.022209, 3.770642], [-0.003792, 1.584189, 12.981986], [-0.003451, 7.03573, 11.870149], [1.790668, 0.760649, 11.273946], [1.751437, 6.250871, 10.489417], [-0.003529, 0.018135, 9.638648], [-0.003464, 5.501825, 8.90915], [1.750109, 7.054596, 8.166532], [-0.003087, 0.830867, 7.32199], [-0.003701, 6.321292, 6.473777], [1.753075, 0.020675, 5.949441], [1.752776, 5.484247, 4.855336]]}, "relaxed_by_dft_angstrom": {"symbols": ["Co", "Co", "Co", "Co", "Co", "Co", "Co", "Co", "Co", "Co", "Co", "Co", "Co", "Co", "Co", "Co", "Co", "Co", "Co", "Co", "Co", "Co", "Co", "Co", "Co", "Co", "Co", "Co", "Co", "Co", "Co", "Co", "Co", "Co", "Co", "Co", "Co", "Co", "Co", "Co", "Co", "Co", "Co", "Co", "Co", "Co", "Co", "Co", "Co", "Co", "Co", "Co", "Co", "Co", "Co", "Co", "Co", "Co", "Co", "Co", "Co", "Co", "Co", "Co", "Co", "Co", "Co", "Co", "Co", "Co", "Co", "Co", "Co", "Co", "Co", "Co", "Co", "Pt", "Co", "Co", "Co", "Co", "Co", "Co", "Co", "Co", "Co", "Co"], "cell": [[7.0276, 0.0, 0.0], [0.0, 7.857096, 0.0], [-1.7569, -0.78571, 17.805987]], "positions": [[1.792874, 3.149177, 14.085323], [3.51032, 4.701967, 14.64951], [1.748724, 6.249248, 15.477143], [1.749567, 3.937374, 16.312726], [3.510039, 5.48473, 17.029948], [5.268824, -0.790848, 17.839471], [1.753166, 1.584604, 0.844828], [3.50989, 3.1315, 1.558035], [3.509822, 0.821734, 2.386306], [1.75323, 2.39251, 3.243594], [3.509811, 3.949084, 3.771735], [1.76131, 5.530138, 12.982445], [1.787953, 3.153873, 11.869476], [3.509901, 4.707715, 11.319566], [3.51, 2.331187, 10.473661], [1.749836, 3.946887, 9.641079], [1.75239, 1.575597, 8.893603], [3.51043, 3.130461, 8.162577], [1.75381, 4.758053, 7.324471], [1.755154, 2.394894, 6.459795], [3.510032, 3.952548, 5.948565], [3.509939, 1.547901, 4.852276], [3.510147, 7.054699, 14.072738], [5.232175, 0.750395, 14.679973], [3.510089, 2.330437, 15.496332], [3.510099, -0.002526, 16.327751], [5.269367, 1.558337, 17.036653], [-0.003726, 3.143133, 17.842661], [3.509924, 5.510332, 0.840154], [5.26691, 7.058242, 1.556388], [5.267215, 4.751063, 2.38785], [3.509607, 6.320086, 3.242085], [5.266573, 0.019661, 3.769756], [3.510112, 1.588093, 12.981846], [3.509907, 7.062867, 11.883469], [5.231396, 0.757771, 11.280872], [5.27056, 6.249387, 10.493833], [3.510223, 0.008571, 9.624735], [3.510355, 5.501473, 8.901747], [5.268523, 7.054569, 8.166462], [3.510317, 0.829448, 7.320145], [3.510198, 6.322114, 6.461713], [5.269403, 0.021323, 5.949035], [5.268458, 5.480913, 4.854683], [5.227597, 3.149117, 14.085289], [-0.003602, 4.68417, 14.611061], [5.271489, 6.249223, 15.477121], [5.27074, 3.937347, 16.312476], [-0.003661, 5.480419, 17.025677], [1.751271, -0.790814, 17.839413], [5.266933, 1.582578, 0.841383], [-0.003651, 3.131474, 1.558156], [-0.003631, 0.821894, 2.386671], [5.266665, 2.393167, 3.243072], [-0.003682, 3.948249, 3.772519], [5.258653, 5.52979, 12.982174], [5.231778, 3.153721, 11.869349], [-0.00363, 4.692457, 11.354359], [-0.003726, 2.326804, 10.486069], [5.270398, 3.94709, 9.641033], [5.268091, 1.575579, 8.893409], [-0.003632, 3.130365, 8.162388], [5.266981, 4.758067, 7.323343], [5.265767, 2.394869, 6.459273], [-0.003029, 3.952008, 5.949748], [-0.00306, 1.550007, 4.852444], [-0.00385, 7.04924, 14.092128], [1.788044, 0.750417, 14.679799], [-0.003642, 2.326485, 15.478659], [-0.003623, 0.008122, 16.323535], [1.750636, 1.558363, 17.03669], [3.510094, 3.142145, 17.841715], [-0.003668, 5.510285, 0.83968], [1.753163, 7.058002, 1.552879], [1.752793, 4.750226, 2.385637], [-0.003519, 6.320258, 3.240398], [1.753296, 0.018268, 3.769441], [-0.00394, 1.574541, 12.983145], [-0.00383, 7.056938, 11.86333], [1.788912, 0.757789, 11.281122], [1.749426, 6.249466, 10.493488], [-0.003752, 0.016882, 9.628833], [-0.003745, 5.498107, 8.907625], [1.752121, 7.054782, 8.166277], [-0.003417, 0.833355, 7.318394], [-0.003078, 6.320834, 6.468074], [1.751344, 0.021989, 5.948749], [1.75217, 5.480647, 4.855168]]}}, {"cell": "Σ5(210) tilt boundary with one Pt", "site": "in place of one Co, 0.2 Å from site 2, 12 neighbours at 2.49–3.00 Å and the next at 3.31, +0.4 µB", "energy_from_the_grain_eV": -0.468, "dft_version": "0.2.0", "k_mesh": [5, 4, 2], "energy_eV": -458972.08421860315, "stress_GPa": [[0.5303, -0.008, 0.0355], [-0.008, 2.1339, -0.2395], [0.0355, -0.2395, -0.5673]], "total_site_moment_bohr_magnetons": 170.47, "start_made_by": "relaxation in the learned potential PET-OMat", "start_angstrom": {"symbols": ["Co", "Co", "Co", "Co", "Co", "Co", "Co", "Co", "Co", "Co", "Co", "Co", "Co", "Co", "Co", "Co", "Co", "Co", "Co", "Co", "Co", "Co", "Co", "Co", "Co", "Co", "Co", "Co", "Co", "Co", "Co", "Co", "Co", "Co", "Co", "Co", "Co", "Co", "Co", "Co", "Co", "Co", "Co", "Co", "Co", "Co", "Co", "Co", "Co", "Co", "Co", "Co", "Co", "Co", "Co", "Co", "Co", "Pt", "Co", "Co", "Co", "Co", "Co", "Co", "Co", "Co", "Co", "Co", "Co", "Co", "Co", "Co", "Co", "Co", "Co", "Co", "Co", "Co", "Co", "Co", "Co", "Co", "Co", "Co", "Co", "Co", "Co", "Co"], "cell": [[7.0276, 0.0, 0.0], [0.0, 7.857096, 0.0], [-1.7569, -0.78571, 17.805987]], "positions": [[1.77761, 3.139099, 14.073483], [3.510529, 4.700703, 14.69063], [1.748328, 6.269681, 15.485922], [1.740337, 3.952856, 16.300963], [3.509831, 5.502679, 17.03374], [5.268091, -0.773971, 17.834418], [1.75297, 1.591996, 0.834465], [3.510472, 3.140262, 1.550105], [3.509601, 0.828542, 2.376631], [1.753831, 2.398957, 3.233646], [3.510081, 3.9589, 3.765138], [1.877243, 5.562231, 13.031205], [1.859367, 3.054824, 11.89155], [3.509227, 4.697803, 11.286571], [3.510456, 2.290487, 10.433226], [1.763517, 3.925769, 9.651725], [1.743297, 1.559662, 8.89255], [3.510358, 3.117166, 8.160763], [1.754651, 4.73707, 7.327007], [1.752809, 2.378225, 6.466433], [3.511076, 3.936437, 5.942709], [3.510405, 1.546257, 4.850958], [3.510717, 7.096523, 14.0967], [5.286963, 0.771455, 14.630686], [3.50961, 2.32809, 15.477765], [3.509829, 0.023603, 16.315177], [5.272043, 1.574899, 17.020669], [-0.00395, 3.151747, 17.831931], [3.50911, 5.519182, 0.833051], [5.265811, 7.07065, 1.554755], [5.267131, 4.75737, 2.373436], [3.509398, 6.327137, 3.237879], [5.268331, 0.02898, 3.767505], [3.510158, 1.545876, 12.986584], [3.509567, 7.077856, 11.887824], [5.256941, 0.74935, 11.320848], [5.25179, 6.269917, 10.48717], [3.510289, -0.003302, 9.633957], [3.510506, 5.489972, 8.895316], [5.267881, 7.03907, 8.166445], [3.510301, 0.811265, 7.321463], [3.51025, 6.306949, 6.460424], [5.271137, 0.003777, 5.945974], [5.274362, 5.476871, 4.852693], [5.243012, 3.137823, 14.073547], [-0.00408, 4.694915, 14.554887], [5.271996, 6.269421, 15.486817], [5.279806, 3.952505, 16.300265], [-0.003511, 5.500795, 17.014869], [1.751627, -0.773853, 17.834321], [5.266679, 1.594448, 0.835913], [-0.004676, 3.141186, 1.550531], [-0.003432, 0.829722, 2.376099], [5.265562, 2.399432, 3.234729], [-0.004088, 3.955547, 3.767784], [5.143007, 5.562843, 13.030702], [5.160703, 3.055952, 11.89152], [-0.003958, 4.665061, 11.530926], [-0.00431, 2.288548, 10.509225], [5.257244, 3.926273, 9.651798], [5.277391, 1.559973, 8.892154], [-0.003223, 3.11243, 8.171981], [5.266623, 4.736856, 7.326833], [5.267593, 2.378035, 6.466673], [-0.002838, 3.933672, 5.949479], [-0.002958, 1.550342, 4.849491], [-0.003704, 7.059714, 14.078017], [1.733184, 0.771192, 14.629276], [-0.003275, 2.349692, 15.464343], [-0.003691, 0.0267, 16.302122], [1.74793, 1.57494, 17.020712], [3.5098, 3.153629, 17.824021], [-0.003365, 5.519333, 0.831178], [1.753604, 7.066739, 1.548027], [1.752552, 4.756494, 2.375928], [-0.003667, 6.326443, 3.227711], [1.751752, 0.027358, 3.765836], [-0.003914, 1.626183, 12.983116], [-0.00305, 7.155471, 11.895839], [1.76242, 0.749771, 11.319409], [1.768162, 6.270121, 10.486015], [-0.00371, 0.008842, 9.62832], [-0.003604, 5.486676, 8.910533], [1.752987, 7.039333, 8.165873], [-0.002795, 0.811222, 7.319808], [-0.00367, 6.300221, 6.490882], [1.750812, 0.003848, 5.944698], [1.746674, 5.476719, 4.85391]]}, "relaxed_by_dft_angstrom": {"symbols": ["Co", "Co", "Co", "Co", "Co", "Co", "Co", "Co", "Co", "Co", "Co", "Co", "Co", "Co", "Co", "Co", "Co", "Co", "Co", "Co", "Co", "Co", "Co", "Co", "Co", "Co", "Co", "Co", "Co", "Co", "Co", "Co", "Co", "Co", "Co", "Co", "Co", "Co", "Co", "Co", "Co", "Co", "Co", "Co", "Co", "Co", "Co", "Co", "Co", "Co", "Co", "Co", "Co", "Co", "Co", "Co", "Co", "Pt", "Co", "Co", "Co", "Co", "Co", "Co", "Co", "Co", "Co", "Co", "Co", "Co", "Co", "Co", "Co", "Co", "Co", "Co", "Co", "Co", "Co", "Co", "Co", "Co", "Co", "Co", "Co", "Co", "Co", "Co"], "cell": [[7.0276, 0.0, 0.0], [0.0, 7.857096, 0.0], [-1.7569, -0.78571, 17.805987]], "positions": [[1.764381, 3.149062, 14.075446], [3.510398, 4.702258, 14.677289], [1.746942, 6.271358, 15.467835], [1.741733, 3.957849, 16.302322], [3.5101, 5.504317, 17.02425], [5.267634, -0.771515, 17.82996], [1.753084, 1.594862, 0.83037], [3.510068, 3.142541, 1.547219], [3.508428, 0.828693, 2.376306], [1.753766, 2.397632, 3.233934], [3.509989, 3.953438, 3.766234], [1.883487, 5.563084, 13.029607], [1.89128, 3.054831, 11.89444], [3.509867, 4.708352, 11.295645], [3.509924, 2.280827, 10.419642], [1.753605, 3.920711, 9.652886], [1.743565, 1.554065, 8.892898], [3.510452, 3.118285, 8.158571], [1.750014, 4.738959, 7.330693], [1.754698, 2.378056, 6.468002], [3.509913, 3.939875, 5.945284], [3.509304, 1.543086, 4.850046], [3.510134, 7.10754, 14.102555], [5.290912, 0.780522, 14.624855], [3.510161, 2.338406, 15.464046], [3.510164, 0.033502, 16.316598], [5.268205, 1.576209, 17.021023], [-0.003635, 3.15655, 17.832404], [3.509616, 5.523648, 0.83202], [5.26717, 7.070776, 1.549245], [5.267385, 4.757372, 2.375951], [3.50981, 6.326202, 3.237742], [5.267918, 0.026083, 3.765646], [3.510304, 1.538466, 13.000985], [3.50981, 7.072783, 11.888835], [5.253439, 0.748483, 11.316527], [5.256214, 6.25849, 10.494094], [3.510198, -0.00844, 9.63284], [3.51021, 5.483707, 8.896353], [5.268835, 7.03702, 8.169149], [3.510708, 0.813015, 7.323729], [3.510305, 6.303952, 6.475477], [5.267747, 0.000903, 5.945666], [5.271407, 5.473796, 4.855273], [5.256021, 3.14901, 14.075103], [-0.003698, 4.710302, 14.558258], [5.273288, 6.271423, 15.467959], [5.278533, 3.957678, 16.301979], [-0.003685, 5.504013, 17.012703], [1.752577, -0.771679, 17.829972], [5.26708, 1.596889, 0.836723], [-0.003732, 3.142684, 1.547632], [-0.002148, 0.829542, 2.376606], [5.266182, 2.398768, 3.237758], [-0.003631, 3.95183, 3.768894], [5.136438, 5.563173, 13.029352], [5.128512, 3.055205, 11.894103], [-0.003781, 4.634525, 11.556721], [-0.003753, 2.283903, 10.512192], [5.266522, 3.920946, 9.652836], [5.276724, 1.554072, 8.892714], [-0.003745, 3.103653, 8.171338], [5.270645, 4.738821, 7.330225], [5.266187, 2.377779, 6.46572], [-0.003046, 3.933871, 5.951643], [-0.002427, 1.549212, 4.849379], [-0.003736, 7.080104, 14.066131], [1.729459, 0.780752, 14.625151], [-0.003703, 2.354981, 15.473471], [-0.00363, 0.027719, 16.301393], [1.751983, 1.575898, 17.021023], [3.510117, 3.156029, 17.824846], [-0.00316, 5.523484, 0.830895], [1.753007, 7.068921, 1.545108], [1.752807, 4.757449, 2.377764], [-0.003646, 6.326611, 3.234274], [1.752028, 0.023243, 3.766251], [-0.004189, 1.643519, 12.975247], [-0.003995, 7.127701, 11.882215], [1.766528, 0.748353, 11.316869], [1.763662, 6.258672, 10.493767], [-0.003707, 0.0087, 9.629522], [-0.003698, 5.476677, 8.933648], [1.751746, 7.037031, 8.169137], [-0.003866, 0.807516, 7.314484], [-0.00318, 6.300938, 6.484824], [1.753075, 0.002053, 5.946506], [1.749249, 5.473852, 4.855979]]}}, {"cell": "Σ5(210) tilt boundary with one Pt", "site": "in place of one Co, 0.1 Å from site 4, 12 neighbours at 2.48–2.60 Å and the next at 3.37, +0.4 µB", "energy_from_the_grain_eV": -0.242, "dft_version": "0.2.0", "k_mesh": [5, 4, 2], "energy_eV": -458971.85044131504, "stress_GPa": [[0.3049, -0.008, 0.0362], [-0.008, 2.1031, 0.1207], [0.0362, 0.1207, -0.9663]], "total_site_moment_bohr_magnetons": 170.37, "start_made_by": "relaxation in the learned potential PET-OMat", "start_angstrom": {"symbols": ["Co", "Co", "Pt", "Co", "Co", "Co", "Co", "Co", "Co", "Co", "Co", "Co", "Co", "Co", "Co", "Co", "Co", "Co", "Co", "Co", "Co", "Co", "Co", "Co", "Co", "Co", "Co", "Co", "Co", "Co", "Co", "Co", "Co", "Co", "Co", "Co", "Co", "Co", "Co", "Co", "Co", "Co", "Co", "Co", "Co", "Co", "Co", "Co", "Co", "Co", "Co", "Co", "Co", "Co", "Co", "Co", "Co", "Co", "Co", "Co", "Co", "Co", "Co", "Co", "Co", "Co", "Co", "Co", "Co", "Co", "Co", "Co", "Co", "Co", "Co", "Co", "Co", "Co", "Co", "Co", "Co", "Co", "Co", "Co", "Co", "Co", "Co", "Co"], "cell": [[7.0276, 0.0, 0.0], [0.0, 7.857096, 0.0], [-1.7569, -0.78571, 17.805987]], "positions": [[1.752916, 3.171258, 14.068511], [3.572856, 4.67263, 14.561822], [1.753772, 6.261287, 15.430414], [1.753047, 3.891519, 16.331745], [3.546012, 5.464601, 17.059628], [5.266695, -0.790589, 17.848254], [1.75154, 1.570959, 0.848946], [3.509821, 3.116625, 1.55617], [3.510287, 0.811293, 2.395141], [1.752993, 2.382739, 3.245487], [3.509776, 3.939776, 3.777982], [1.752305, 5.534208, 12.916408], [1.752804, 3.123679, 11.879852], [3.502189, 4.686999, 11.339702], [3.509083, 2.321863, 10.496367], [1.753486, 3.947312, 9.654846], [1.753448, 1.5771, 8.914375], [3.509435, 3.131253, 8.177071], [1.754104, 4.759272, 7.334069], [1.753356, 2.394485, 6.479228], [3.5101, 3.950548, 5.958178], [3.510701, 1.55092, 4.865616], [3.616175, 7.124677, 14.015516], [5.267241, 0.808271, 14.680746], [3.495799, 2.334967, 15.474302], [3.538696, 0.035099, 16.316621], [5.267025, 1.569625, 17.043697], [-0.004053, 3.127584, 17.841521], [3.50995, 5.496512, 0.849022], [5.269716, 7.04811, 1.567873], [5.265052, 4.736222, 2.388667], [3.509864, 6.31113, 3.238789], [5.266369, 0.012552, 3.783335], [3.528795, 1.620892, 12.970593], [3.512301, 7.055214, 11.8478], [5.266054, 0.762528, 11.339009], [5.266895, 6.247024, 10.481664], [3.507739, 0.025892, 9.642626], [3.509311, 5.506131, 8.90705], [5.267573, 7.06078, 8.173235], [3.51063, 0.832827, 7.331377], [3.510034, 6.323574, 6.47458], [5.26754, 0.023796, 5.959531], [5.265505, 5.475909, 4.861458], [5.268093, 3.112762, 14.056012], [-0.06658, 4.673087, 14.565452], [5.266225, 6.253276, 15.495925], [5.266815, 3.924651, 16.29466], [-0.039673, 5.46493, 17.059024], [1.753279, -0.785965, 17.880686], [5.268295, 1.571034, 0.849108], [-0.003949, 3.118715, 1.572295], [-0.003894, 0.809839, 2.395477], [5.266648, 2.383243, 3.245832], [-0.003487, 3.943334, 3.782493], [5.267972, 5.519019, 12.952274], [5.267329, 3.141989, 11.869053], [0.003034, 4.687381, 11.337759], [-0.003032, 2.321258, 10.496421], [5.266875, 3.948036, 9.645641], [5.267075, 1.578101, 8.911638], [-0.002542, 3.130583, 8.178095], [5.266892, 4.759966, 7.331702], [5.26682, 2.395816, 6.47726], [-0.002152, 3.950618, 5.961025], [-0.003243, 1.550586, 4.863969], [-0.108951, 7.123949, 14.016517], [1.753381, 0.802118, 14.525129], [0.010726, 2.334274, 15.474871], [-0.032507, 0.034216, 16.316746], [1.753125, 1.546501, 17.021415], [3.510069, 3.127065, 17.841435], [-0.003984, 5.489932, 0.850632], [1.750035, 7.048166, 1.567437], [1.75493, 4.736202, 2.388616], [-0.00394, 6.309803, 3.245429], [1.753996, 0.012518, 3.782053], [-0.0226, 1.620101, 12.970671], [-0.006121, 7.05618, 11.848295], [1.752824, 0.757553, 11.366437], [1.752807, 6.25431, 10.473694], [-0.000945, 0.025883, 9.642465], [-0.002726, 5.50589, 8.905969], [1.753297, 7.061988, 8.167792], [-0.003345, 0.832774, 7.330907], [-0.003705, 6.323282, 6.471378], [1.754127, 0.024851, 5.957498], [1.755617, 5.476597, 4.862196]]}, "relaxed_by_dft_angstrom": {"symbols": ["Co", "Co", "Pt", "Co", "Co", "Co", "Co", "Co", "Co", "Co", "Co", "Co", "Co", "Co", "Co", "Co", "Co", "Co", "Co", "Co", "Co", "Co", "Co", "Co", "Co", "Co", "Co", "Co", "Co", "Co", "Co", "Co", "Co", "Co", "Co", "Co", "Co", "Co", "Co", "Co", "Co", "Co", "Co", "Co", "Co", "Co", "Co", "Co", "Co", "Co", "Co", "Co", "Co", "Co", "Co", "Co", "Co", "Co", "Co", "Co", "Co", "Co", "Co", "Co", "Co", "Co", "Co", "Co", "Co", "Co", "Co", "Co", "Co", "Co", "Co", "Co", "Co", "Co", "Co", "Co", "Co", "Co", "Co", "Co", "Co", "Co", "Co", "Co"], "cell": [[7.0276, 0.0, 0.0], [0.0, 7.857096, 0.0], [-1.7569, -0.78571, 17.805987]], "positions": [[1.75338, 3.158431, 14.078173], [3.570785, 4.670198, 14.574554], [1.7532, 6.258802, 15.399474], [1.753357, 3.898128, 16.327418], [3.539075, 5.460817, 17.058096], [5.266943, -0.787622, 17.850334], [1.75082, 1.57206, 0.848372], [3.509941, 3.117701, 1.555666], [3.510004, 0.810064, 2.394394], [1.755691, 2.384095, 3.250017], [3.510466, 3.941179, 3.778297], [1.753221, 5.524755, 12.901832], [1.753271, 3.140524, 11.88756], [3.506311, 4.693138, 11.32227], [3.510106, 2.325652, 10.500146], [1.75307, 3.947723, 9.651321], [1.753163, 1.577068, 8.91509], [3.509369, 3.131207, 8.177249], [1.754004, 4.760743, 7.331824], [1.753627, 2.396053, 6.475594], [3.509729, 3.951373, 5.958487], [3.511497, 1.55109, 4.865374], [3.63688, 7.099966, 14.017556], [5.267275, 0.803408, 14.692416], [3.499322, 2.32377, 15.475122], [3.529049, 0.028174, 16.31004], [5.266968, 1.563244, 17.042991], [-0.004565, 3.126264, 17.843677], [3.510063, 5.499387, 0.849785], [5.271642, 7.050279, 1.566647], [5.264989, 4.740083, 2.392392], [3.510032, 6.313803, 3.242166], [5.266081, 0.012151, 3.781542], [3.524049, 1.625155, 12.980682], [3.500225, 7.067701, 11.846842], [5.266693, 0.759301, 11.359329], [5.267018, 6.252956, 10.491499], [3.511593, 0.026452, 9.641115], [3.511482, 5.50779, 8.903573], [5.267097, 7.063013, 8.172069], [3.510601, 0.834418, 7.329176], [3.509898, 6.325339, 6.468681], [5.266972, 0.024323, 5.958501], [5.266158, 5.475869, 4.863028], [5.267057, 3.107132, 14.059734], [-0.064132, 4.66998, 14.57343], [5.267266, 6.246766, 15.510616], [5.267074, 3.916018, 16.30235], [-0.032682, 5.460651, 17.058039], [1.753259, -0.788783, 17.873264], [5.269378, 1.571981, 0.848087], [-0.003505, 3.12172, 1.569025], [-0.003699, 0.814184, 2.397388], [5.264272, 2.383957, 3.248294], [-0.004217, 3.940329, 3.781952], [5.266552, 5.513687, 12.933348], [5.266462, 3.149454, 11.87346], [-0.000261, 4.692642, 11.323365], [-0.003997, 2.325689, 10.500756], [5.266858, 3.950251, 9.64316], [5.267123, 1.577364, 8.914497], [-0.002696, 3.131112, 8.178006], [5.266655, 4.760962, 7.328017], [5.267319, 2.396111, 6.479158], [-0.002835, 3.951224, 5.96126], [-0.004548, 1.550193, 4.863579], [-0.130186, 7.100185, 14.017628], [1.753276, 0.799671, 14.521095], [0.007287, 2.3238, 15.47494], [-0.022442, 0.028405, 16.310335], [1.753241, 1.54763, 17.032524], [3.51112, 3.126338, 17.843835], [-0.003648, 5.496705, 0.8484], [1.748379, 7.050012, 1.566203], [1.755115, 4.739917, 2.392824], [-0.003825, 6.312979, 3.248399], [1.753932, 0.011895, 3.78091], [-0.017952, 1.625065, 12.980353], [0.005644, 7.067513, 11.847024], [1.753047, 0.771772, 11.354814], [1.752844, 6.255735, 10.477455], [-0.005353, 0.026351, 9.641239], [-0.005025, 5.507535, 8.902995], [1.753331, 7.064668, 8.167873], [-0.003743, 0.834214, 7.32918], [-0.002827, 6.324979, 6.46828], [1.753785, 0.026239, 5.957432], [1.754592, 5.475211, 4.863316]]}}, {"cell": "clean Σ5(310) tilt boundary", "dft_version": "0.2.0", "k_mesh": [5, 4, 2], "energy_eV": -492618.604804432, "stress_GPa": [[0.0488, 0.0481, -0.0132], [0.0481, 1.1617, 0.0395], [-0.0132, 0.0395, 0.5342]], "total_site_moment_bohr_magnetons": 187.54, "start_made_by": "relaxation in the learned potential PET-OMat", "start_angstrom": {"symbols": ["Co", "Co", "Co", "Co", "Co", "Co", "Co", "Co", "Co", "Co", "Co", "Co", "Co", "Co", "Co", "Co", "Co", "Co", "Co", "Co", "Co", "Co", "Co", "Co", "Co", "Co", "Co", "Co", "Co", "Co", "Co", "Co", "Co", "Co", "Co", "Co", "Co", "Co", "Co", "Co", "Co", "Co", "Co", "Co", "Co", "Co", "Co", "Co", "Co", "Co", "Co", "Co", "Co", "Co", "Co", "Co", "Co", "Co", "Co", "Co", "Co", "Co", "Co", "Co", "Co", "Co", "Co", "Co", "Co", "Co", "Co", "Co", "Co", "Co", "Co", "Co", "Co", "Co", "Co", "Co", "Co", "Co", "Co", "Co", "Co", "Co", "Co", "Co", "Co", "Co", "Co", "Co", "Co", "Co", "Co", "Co"], "cell": [[3.5138, 5.555806, 0.0], [-7.0276, 5.555806, 0.0], [0.0, 1.111161, 18.178242]], "positions": [[-2.636704, 10.810594, 14.196378], [-0.879789, 6.961, 14.578898], [-2.636742, 8.63243, 15.111154], [-4.393464, 4.709042, 15.663759], [-6.150515, 6.427801, 16.287619], [-0.879741, 8.071929, 16.793511], [-2.636578, 9.732866, 17.362056], [-4.393451, 5.840292, 17.896879], [-2.637217, 6.413641, 0.308053], [-0.88029, 8.076872, 0.842876], [-2.637127, 9.737809, 1.411421], [-0.880153, 5.826131, 1.917313], [-2.637203, 7.544891, 2.541173], [-0.880126, 9.177308, 3.093778], [-6.150879, 5.292933, 3.626034], [-0.880163, 6.999144, 4.008554], [-2.636998, 7.456499, 13.091003], [-0.879883, 9.191153, 13.092301], [-2.636728, 10.813626, 11.986656], [-0.880039, 6.962441, 11.600728], [-2.63668, 8.631593, 11.071899], [-4.393859, 4.705992, 10.527777], [-2.637061, 6.431985, 9.886999], [-0.880114, 8.075699, 9.394376], [-2.636754, 9.734039, 8.810556], [-4.393606, 5.821948, 8.317933], [-2.636809, 7.547941, 7.677155], [-0.880188, 9.178145, 7.133033], [-6.150629, 5.291491, 6.604204], [-0.88014, 6.996112, 6.218275], [-2.636985, 8.618585, 5.112631], [-4.39367, 4.797433, 5.113929], [0.877096, 5.254789, 14.196378], [-4.393589, 6.961, 14.578898], [0.877058, 3.076624, 15.111154], [-4.393464, 10.264847, 15.663759], [0.877085, 6.427801, 16.287619], [-4.393541, 8.071929, 16.793511], [0.877222, 4.177061, 17.362056], [2.634149, 5.840292, 17.896879], [-6.151017, 6.413641, 0.308053], [-4.39409, 8.076872, 0.842876], [0.876673, 4.182003, 1.411421], [-4.393953, 5.826131, 1.917313], [0.876597, 1.989085, 2.541173], [-4.393926, 9.177308, 3.093778], [0.876721, 5.292933, 3.626034], [-4.393963, 6.999144, 4.008554], [-6.150798, 7.456499, 13.091003], [-4.393683, 9.191153, 13.092301], [0.877072, 5.257821, 11.986656], [-4.393839, 6.962441, 11.600728], [0.87712, 3.075787, 11.071899], [-4.393859, 10.261798, 10.527777], [-6.150861, 6.431985, 9.886999], [-4.393914, 8.075699, 9.394376], [0.877046, 4.178233, 8.810556], [2.633994, 5.821948, 8.317933], [0.876991, 1.992135, 7.677155], [-4.393988, 9.178145, 7.133033], [0.876971, 5.291491, 6.604204], [-4.39394, 6.996112, 6.218275], [0.876815, 3.062779, 5.112631], [2.63393, 4.797433, 5.113929], [-2.636704, 5.254789, 14.196378], [2.634011, 6.961, 14.578898], [-2.636742, 3.076624, 15.111154], [-0.879664, 4.709042, 15.663759], [-2.636715, 6.427801, 16.287619], [-0.879741, 2.516124, 16.793511], [-2.636578, 4.177061, 17.362056], [-0.879651, 5.840292, 17.896879], [0.876583, 6.413641, 0.308053], [-0.88029, 2.521066, 0.842876], [-2.637127, 4.182003, 1.411421], [2.633647, 5.826131, 1.917313], [0.876597, 7.544891, 2.541173], [-0.880126, 3.621503, 3.093778], [-2.637079, 5.292933, 3.626034], [-0.880163, 1.443338, 4.008554], [0.876802, 7.456499, 13.091003], [-0.879883, 3.635347, 13.092301], [-2.636728, 5.257821, 11.986656], [2.633761, 6.962441, 11.600728], [-2.63668, 3.075787, 11.071899], [-0.880059, 4.705992, 10.527777], [0.876739, 6.431985, 9.886999], [-0.880114, 2.519893, 9.394376], [-2.636754, 4.178233, 8.810556], [-0.879806, 5.821948, 8.317933], [0.876991, 7.547941, 7.677155], [-0.880188, 3.62234, 7.133033], [-2.636829, 5.291491, 6.604204], [-0.88014, 1.440306, 6.218275], [-2.636985, 3.062779, 5.112631], [-0.87987, 4.797433, 5.113929]]}, "relaxed_by_dft_angstrom": {"symbols": ["Co", "Co", "Co", "Co", "Co", "Co", "Co", "Co", "Co", "Co", "Co", "Co", "Co", "Co", "Co", "Co", "Co", "Co", "Co", "Co", "Co", "Co", "Co", "Co", "Co", "Co", "Co", "Co", "Co", "Co", "Co", "Co", "Co", "Co", "Co", "Co", "Co", "Co", "Co", "Co", "Co", "Co", "Co", "Co", "Co", "Co", "Co", "Co", "Co", "Co", "Co", "Co", "Co", "Co", "Co", "Co", "Co", "Co", "Co", "Co", "Co", "Co", "Co", "Co", "Co", "Co", "Co", "Co", "Co", "Co", "Co", "Co", "Co", "Co", "Co", "Co", "Co", "Co", "Co", "Co", "Co", "Co", "Co", "Co", "Co", "Co", "Co", "Co", "Co", "Co", "Co", "Co", "Co", "Co", "Co", "Co"], "cell": [[3.5138, 5.555806, 0.0], [-7.0276, 5.555806, 0.0], [0.0, 1.111161, 18.178242]], "positions": [[-2.636446, 10.809522, 14.195969], [-0.879503, 6.940236, 14.581838], [-2.636291, 8.62345, 15.123669], [-4.393398, 4.700156, 15.673595], [-6.150312, 6.422511, 16.290955], [-0.879608, 8.066246, 16.784538], [-2.636683, 9.733011, 17.356532], [-4.393758, 5.841734, 17.901857], [-2.63691, 6.412199, 0.303075], [-0.880185, 8.076727, 0.8484], [-2.63726, 9.743492, 1.420394], [-0.880355, 5.831422, 1.913977], [-2.63727, 7.553777, 2.531337], [-0.880577, 9.186288, 3.081263], [-6.151165, 5.313697, 3.623094], [-0.880422, 7.000217, 4.008963], [-2.636435, 7.434305, 13.09108], [-0.879287, 9.23445, 13.08801], [-2.636367, 10.818494, 11.985196], [-0.879501, 6.948737, 11.59576], [-2.636293, 8.628003, 11.05985], [-4.393476, 4.69969, 10.51775], [-2.636699, 6.430099, 9.886192], [-0.87992, 8.073597, 9.393431], [-2.636948, 9.736141, 8.811501], [-4.393969, 5.823833, 8.31874], [-2.637192, 7.554242, 7.687182], [-0.880575, 9.181736, 7.145081], [-6.151167, 5.305195, 6.609172], [-0.8805, 6.991244, 6.219736], [-2.637581, 8.575288, 5.116922], [-4.394232, 4.819628, 5.113852], [0.877354, 5.253716, 14.195969], [-4.393303, 6.940236, 14.581838], [0.877509, 3.067644, 15.123669], [-4.393398, 10.255962, 15.673595], [0.877288, 6.422511, 16.290955], [-4.393408, 8.066246, 16.784538], [0.877117, 4.177205, 17.356532], [2.633842, 5.841734, 17.901857], [-6.15071, 6.412199, 0.303075], [-4.393985, 8.076727, 0.8484], [0.87654, 4.187686, 1.420394], [-4.394155, 5.831422, 1.913977], [0.87653, 1.997971, 2.531337], [-4.394377, 9.186288, 3.081263], [0.876435, 5.313697, 3.623094], [-4.394222, 7.000217, 4.008963], [-6.150235, 7.434305, 13.09108], [-4.393087, 9.23445, 13.08801], [0.877433, 5.262688, 11.985196], [-4.393301, 6.948737, 11.59576], [0.877507, 3.072197, 11.05985], [-4.393476, 10.255496, 10.51775], [-6.150499, 6.430099, 9.886192], [-4.39372, 8.073597, 9.393431], [0.876852, 4.180335, 8.811501], [2.633631, 5.823833, 8.31874], [0.876608, 1.998436, 7.687182], [-4.394375, 9.181736, 7.145081], [0.876433, 5.305195, 6.609172], [-4.3943, 6.991244, 6.219736], [0.876219, 3.019482, 5.116922], [2.633368, 4.819628, 5.113852], [-2.636446, 5.253716, 14.195969], [2.634297, 6.940236, 14.581838], [-2.636291, 3.067644, 15.123669], [-0.879598, 4.700156, 15.673595], [-2.636512, 6.422511, 16.290955], [-0.879608, 2.51044, 16.784538], [-2.636683, 4.177205, 17.356532], [-0.879958, 5.841734, 17.901857], [0.87689, 6.412199, 0.303075], [-0.880185, 2.520921, 0.8484], [-2.63726, 4.187686, 1.420394], [2.633445, 5.831422, 1.913977], [0.87653, 7.553777, 2.531337], [-0.880577, 3.630482, 3.081263], [-2.637365, 5.313697, 3.623094], [-0.880422, 1.444411, 4.008963], [0.877365, 7.434305, 13.09108], [-0.879287, 3.678644, 13.08801], [-2.636367, 5.262688, 11.985196], [2.634299, 6.948737, 11.59576], [-2.636293, 3.072197, 11.05985], [-0.879676, 4.69969, 10.51775], [0.877101, 6.430099, 9.886192], [-0.87992, 2.517791, 9.393431], [-2.636948, 4.180335, 8.811501], [-0.880169, 5.823833, 8.31874], [0.876608, 7.554242, 7.687182], [-0.880575, 3.62593, 7.145081], [-2.637367, 5.305195, 6.609172], [-0.8805, 1.435438, 6.219736], [-2.637581, 3.019482, 5.116922], [-0.880432, 4.819628, 5.113852]]}}, {"cell": "Σ5(310) tilt boundary with one Pt", "site": "in place of one Co, 0.0 Å from site 2, 14 neighbours at 2.60–2.77 Å and the next at 3.54, +0.3 µB", "energy_from_the_grain_eV": -0.947, "dft_version": "0.2.0", "k_mesh": [5, 4, 2], "energy_eV": -500024.7463899023, "stress_GPa": [[-0.6643, 0.048, -0.0086], [0.048, 0.3921, 0.0212], [-0.0086, 0.0212, 0.0512]], "total_site_moment_bohr_magnetons": 186.02, "start_made_by": "relaxation in the learned potential PET-OMat", "start_angstrom": {"symbols": ["Co", "Co", "Co", "Co", "Co", "Co", "Co", "Co", "Co", "Co", "Co", "Co", "Co", "Co", "Co", "Co", "Co", "Co", "Co", "Co", "Co", "Co", "Co", "Co", "Co", "Co", "Co", "Co", "Co", "Co", "Co", "Co", "Co", "Co", "Co", "Co", "Co", "Co", "Co", "Co", "Co", "Co", "Co", "Co", "Co", "Co", "Co", "Co", "Co", "Co", "Co", "Co", "Co", "Co", "Co", "Co", "Co", "Co", "Co", "Co", "Co", "Co", "Co", "Co", "Co", "Co", "Co", "Co", "Co", "Co", "Co", "Co", "Co", "Co", "Co", "Co", "Co", "Co", "Co", "Co", "Co", "Pt", "Co", "Co", "Co", "Co", "Co", "Co", "Co", "Co", "Co", "Co", "Co", "Co", "Co", "Co"], "cell": [[3.5138, 5.555806, 0.0], [-7.0276, 5.555806, 0.0], [0.0, 1.111161, 18.178242]], "positions": [[-2.626148, 10.795833, 14.20635], [-0.897674, 6.944709, 14.610477], [-2.636205, 8.619419, 15.146811], [-4.398846, 4.699312, 15.702847], [-6.151928, 6.422629, 16.304234], [-0.877926, 8.066486, 16.803259], [-2.637446, 9.73276, 17.378593], [-4.396596, 5.844189, 17.919648], [-2.635811, 6.41539, 0.322279], [-0.878538, 8.080472, 0.862166], [-2.637102, 9.74798, 1.432567], [-0.878572, 5.836197, 1.923831], [-2.63625, 7.561072, 2.541679], [-0.878199, 9.192755, 3.088714], [-6.150903, 5.320357, 3.630655], [-0.878155, 7.007028, 4.012581], [-2.644076, 7.449098, 13.095315], [-0.880909, 9.227274, 13.093662], [-2.624673, 10.804576, 11.985563], [-0.896993, 6.955319, 11.575379], [-2.635395, 8.625054, 11.045711], [-4.39765, 4.700556, 10.499129], [-2.636998, 6.431479, 9.864927], [-0.877688, 8.076626, 9.38439], [-2.636479, 9.738733, 8.799888], [-4.396683, 5.827715, 8.310677], [-2.63512, 7.56092, 7.675877], [-0.877105, 9.186971, 7.140725], [-6.152056, 5.31137, 6.605033], [-0.875583, 6.996643, 6.219437], [-2.636837, 8.58151, 5.116874], [-4.39276, 4.827395, 5.116039], [0.909551, 5.269572, 14.218718], [-4.382656, 6.946781, 14.623082], [0.89595, 3.069027, 15.140615], [-4.382153, 10.260143, 15.695446], [0.881449, 6.427206, 16.304927], [-4.394939, 8.069297, 16.806825], [0.87716, 4.179953, 17.367759], [2.634615, 5.846297, 17.916078], [-6.152401, 6.415563, 0.314441], [-4.395399, 8.081438, 0.863057], [0.877231, 4.191755, 1.429992], [-4.394356, 5.836115, 1.924678], [0.876219, 2.003685, 2.539933], [-4.394169, 9.191981, 3.088846], [0.876154, 5.320317, 3.628806], [-4.393522, 7.006939, 4.012978], [-6.096457, 7.381496, 13.095122], [-4.393574, 9.236953, 13.093798], [0.909595, 5.27836, 11.972752], [-4.382062, 6.957109, 11.562784], [0.896003, 3.074594, 11.052285], [-4.381107, 10.260858, 10.506471], [-6.15161, 6.431877, 9.883573], [-4.394279, 8.079545, 9.380164], [0.877946, 4.185314, 8.810755], [2.634922, 5.829901, 8.315187], [0.875056, 2.004173, 7.687079], [-4.395586, 9.188084, 7.140233], [0.87699, 5.311375, 6.608694], [-4.39568, 6.997924, 6.220389], [0.877231, 3.024775, 5.118054], [2.632284, 4.827611, 5.114839], [-2.675467, 5.281977, 14.214091], [2.642221, 6.933533, 14.583518], [-2.65299, 3.068712, 15.136625], [-0.883376, 4.714978, 15.692251], [-2.637148, 6.421077, 16.321576], [-0.877801, 2.513114, 16.791979], [-2.634568, 4.176295, 17.37183], [-0.87625, 5.843002, 17.914779], [0.879998, 6.415382, 0.316046], [-0.878577, 2.523578, 0.857232], [-2.635136, 4.191849, 1.429801], [2.634259, 5.835144, 1.925015], [0.878385, 7.559848, 2.538809], [-0.879605, 3.636671, 3.087111], [-2.635984, 5.320974, 3.629427], [-0.879758, 1.451647, 4.013392], [0.831547, 7.390917, 13.095462], [-0.877186, 3.717253, 13.092597], [-2.672473, 5.292027, 11.976673], [2.642145, 6.942254, 11.602921], [-2.651584, 3.074734, 11.056698], [-0.882694, 4.716869, 10.507974], [0.881829, 6.43682, 9.883118], [-0.877643, 2.522862, 9.396117], [-2.633833, 4.182729, 8.806372], [-0.874966, 5.828023, 8.315623], [0.880137, 7.560389, 7.684713], [-0.878063, 3.631258, 7.146252], [-2.635371, 5.31234, 6.607716], [-0.87884, 1.441572, 6.220599], [-2.636053, 3.025786, 5.11888], [-0.879275, 4.825354, 5.116642]]}, "relaxed_by_dft_angstrom": {"symbols": ["Co", "Co", "Co", "Co", "Co", "Co", "Co", "Co", "Co", "Co", "Co", "Co", "Co", "Co", "Co", "Co", "Co", "Co", "Co", "Co", "Co", "Co", "Co", "Co", "Co", "Co", "Co", "Co", "Co", "Co", "Co", "Co", "Co", "Co", "Co", "Co", "Co", "Co", "Co", "Co", "Co", "Co", "Co", "Co", "Co", "Co", "Co", "Co", "Co", "Co", "Co", "Co", "Co", "Co", "Co", "Co", "Co", "Co", "Co", "Co", "Co", "Co", "Co", "Co", "Co", "Co", "Co", "Co", "Co", "Co", "Co", "Co", "Co", "Co", "Co", "Co", "Co", "Co", "Co", "Co", "Co", "Pt", "Co", "Co", "Co", "Co", "Co", "Co", "Co", "Co", "Co", "Co", "Co", "Co", "Co", "Co"], "cell": [[3.5138, 5.555806, 0.0], [-7.0276, 5.555806, 0.0], [0.0, 1.111161, 18.178242]], "positions": [[-2.631726, 10.803836, 14.21017], [-0.90015, 6.946049, 14.60768], [-2.633809, 8.622318, 15.138409], [-4.400683, 4.699546, 15.694693], [-6.154905, 6.430077, 16.302351], [-0.880341, 8.066201, 16.803523], [-2.635947, 9.736132, 17.374138], [-4.396612, 5.844795, 17.916021], [-2.635247, 6.415804, 0.317082], [-0.878453, 8.081346, 0.85872], [-2.636684, 9.749694, 1.431751], [-0.87925, 5.835218, 1.922025], [-2.635584, 7.560468, 2.540289], [-0.878671, 9.192446, 3.088328], [-6.150081, 5.319762, 3.631071], [-0.879089, 7.007079, 4.012542], [-2.646498, 7.437987, 13.095317], [-0.910013, 9.236185, 13.09358], [-2.632485, 10.810503, 11.980755], [-0.898784, 6.954659, 11.580113], [-2.63387, 8.625244, 11.054569], [-4.400501, 4.697602, 10.506906], [-2.636396, 6.427468, 9.871235], [-0.879921, 8.072386, 9.38389], [-2.636497, 9.73809, 8.802434], [-4.398418, 5.825111, 8.313786], [-2.635378, 7.556941, 7.68236], [-0.878668, 9.185595, 7.142509], [-6.15017, 5.309706, 6.605745], [-0.880157, 6.994956, 6.221169], [-2.635862, 8.581868, 5.117431], [-4.389963, 4.828725, 5.116368], [0.925112, 5.270538, 14.218155], [-4.380311, 6.954949, 14.626891], [0.888738, 3.073523, 15.12833], [-4.381453, 10.255812, 15.692085], [0.884006, 6.430698, 16.29861], [-4.390147, 8.07149, 16.809947], [0.878445, 4.180956, 17.362636], [2.634804, 5.846351, 17.911921], [-6.149206, 6.417588, 0.313913], [-4.394335, 8.08329, 0.861163], [0.877194, 4.191356, 1.428053], [-4.393303, 5.836847, 1.923389], [0.876581, 2.002984, 2.540881], [-4.394037, 9.192375, 3.089099], [0.876669, 5.318573, 3.627034], [-4.39245, 7.007592, 4.01258], [-6.085516, 7.379886, 13.096594], [-4.365147, 9.23896, 13.09522], [0.924758, 5.277454, 11.973053], [-4.381291, 6.962709, 11.560665], [0.884881, 3.075768, 11.066142], [-4.382339, 10.252264, 10.508867], [-6.157228, 6.435744, 9.885253], [-4.391538, 8.076602, 9.377476], [0.878602, 4.182027, 8.81451], [2.634175, 5.826705, 8.317336], [0.878194, 2.001158, 7.684061], [-4.395385, 9.187702, 7.140748], [0.87529, 5.306893, 6.611276], [-4.391617, 6.997032, 6.22061], [0.875806, 3.024163, 5.119608], [2.631433, 4.828449, 5.115886], [-2.682612, 5.276525, 14.212208], [2.643066, 6.964115, 14.58283], [-2.646442, 3.069899, 15.125104], [-0.880029, 4.707765, 15.668571], [-2.636218, 6.420321, 16.31557], [-0.8792, 2.521218, 16.813299], [-2.635439, 4.176562, 17.363716], [-0.875245, 5.84166, 17.910198], [0.87656, 6.415721, 0.313524], [-0.878827, 2.52682, 0.857315], [-2.635758, 4.191446, 1.426115], [2.63408, 5.836629, 1.922157], [0.877433, 7.559489, 2.539185], [-0.880145, 3.635483, 3.088424], [-2.635921, 5.319004, 3.626131], [-0.880862, 1.45063, 4.0133], [0.823045, 7.388739, 13.097062], [-0.874043, 3.688019, 13.094373], [-2.681602, 5.284305, 11.979032], [2.642817, 6.972495, 11.609347], [-2.643302, 3.072153, 11.069445], [-0.880053, 4.707419, 10.532162], [0.885608, 6.437343, 9.889108], [-0.87956, 2.528274, 9.36996], [-2.636126, 4.17876, 8.813824], [-0.873703, 5.822402, 8.321003], [0.875648, 7.556551, 7.685291], [-0.878813, 3.630557, 7.144762], [-2.634529, 5.306215, 6.614626], [-0.881227, 1.440835, 6.22224], [-2.636109, 3.02496, 5.121179], [-0.880081, 4.828266, 5.115506]]}}, {"cell": "clean Σ5(100) twist boundary", "dft_version": "0.2.0", "k_mesh": [4, 4, 2], "energy_eV": -513145.8008726877, "stress_GPa": [[2.1205, -0.0032, 0.052], [-0.0032, 2.1253, -0.1039], [0.052, -0.1039, 0.7762]], "total_site_moment_bohr_magnetons": 195.7, "start_made_by": "relaxation in the learned potential PET-OMat", "start_angstrom": {"symbols": ["Co", "Co", "Co", "Co", "Co", "Co", "Co", "Co", "Co", "Co", "Co", "Co", "Co", "Co", "Co", "Co", "Co", "Co", "Co", "Co", "Co", "Co", "Co", "Co", "Co", "Co", "Co", "Co", "Co", "Co", "Co", "Co", "Co", "Co", "Co", "Co", "Co", "Co", "Co", "Co", "Co", "Co", "Co", "Co", "Co", "Co", "Co", "Co", "Co", "Co", "Co", "Co", "Co", "Co", "Co", "Co", "Co", "Co", "Co", "Co", "Co", "Co", "Co", "Co", "Co", "Co", "Co", "Co", "Co", "Co", "Co", "Co", "Co", "Co", "Co", "Co", "Co", "Co", "Co", "Co", "Co", "Co", "Co", "Co", "Co", "Co", "Co", "Co", "Co", "Co", "Co", "Co", "Co", "Co", "Co", "Co", "Co", "Co", "Co", "Co"], "cell": [[7.453895, -2.484632, 0.0], [2.484632, 7.453895, 0.0], [0.041411, -0.082821, 18.012229]], "positions": [[7.555285, 2.411191, 14.566749], [2.457577, 2.412761, 14.564645], [2.53662, 4.83325, 14.547994], [4.999454, 2.428413, 14.39701], [7.508661, -0.006897, 14.579157], [8.761604, 3.664341, 16.238944], [3.777966, 3.635213, 16.248772], [6.243269, 1.19243, 16.242713], [1.264661, 1.160509, 16.253542], [1.291151, 3.660859, 16.351185], [2.486001, 7.464932, 0.010518], [7.440442, 0.000803, 0.009139], [7.444361, 2.511895, 0.010707], [2.500426, 2.479785, 0.010321], [2.503322, 4.995065, 0.011922], [1.223394, 1.243916, 1.786878], [1.245772, 3.738006, 1.681547], [8.720062, 3.747938, 1.788441], [3.739682, 3.717143, 1.787354], [6.204811, 1.275381, 1.787699], [2.422438, 2.496818, 3.469056], [2.486878, 4.914631, 3.468794], [2.488417, 7.46432, 3.637353], [7.458682, 0.075435, 3.467399], [7.521989, 2.493816, 3.467871], [2.769241, 5.7717, 12.472725], [7.165768, -0.792041, 12.474829], [6.664953, 2.788164, 12.49148], [8.703415, 1.23207, 12.642464], [3.291428, 2.215989, 12.460317], [6.980185, 1.015601, 10.80053], [1.482067, 2.015431, 10.790702], [8.460918, 2.968712, 10.796761], [2.963584, 3.974241, 10.785932], [7.464391, -2.47404, 10.688289], [8.698516, 1.25148, 9.016727], [3.215246, 2.239615, 9.018106], [2.741839, 5.705359, 9.016538], [7.203685, -0.715155, 9.016925], [6.733015, 2.747258, 9.015323], [2.964139, 3.974005, 7.240367], [4.972838, 2.495453, 7.345698], [6.980726, 1.01503, 7.238804], [1.48323, 2.018467, 7.239891], [8.462793, 2.970995, 7.239546], [7.170519, -0.787765, 5.558189], [6.658802, 2.782363, 5.558451], [8.699477, 1.253781, 5.389892], [3.285895, 2.209428, 5.559846], [2.773953, 5.778308, 5.559375], [2.586021, -0.073441, 14.566749], [7.426841, 4.897393, 14.564645], [5.021252, -0.136013, 14.547994], [2.514822, 7.397676, 14.39701], [5.024029, 4.962367, 14.579157], [3.792341, 1.17971, 16.238944], [6.262598, -1.33405, 16.248772], [3.758637, 6.161694, 16.242713], [6.233924, 3.645141, 16.253542], [6.260415, 6.145491, 16.351185], [4.970633, 2.495669, 0.010518], [4.95581, 4.970066, 0.009139], [2.475097, 0.027263, 0.010707], [7.469689, 4.964416, 0.010321], [4.987954, 0.025801, 0.011922], [6.192657, 3.728548, 1.786878], [6.215035, 6.222638, 1.681547], [3.750799, 1.263307, 1.788441], [6.224313, -1.25212, 1.787354], [3.720179, 6.244645, 1.787699], [7.391701, 4.98145, 3.469056], [4.97151, -0.054632, 3.468794], [4.973049, 2.495057, 3.637353], [4.97405, 5.044698, 3.467399], [2.552725, 0.009185, 3.467871], [5.253872, 0.802436, 12.472725], [4.681136, 4.177223, 12.474829], [1.69569, 0.303532, 12.49148], [3.734152, -1.252562, 12.642464], [8.260691, 4.700621, 12.460317], [4.495553, 5.984865, 10.80053], [6.451331, 4.500063, 10.790702], [3.491655, 0.48408, 10.796761], [5.448216, -0.995022, 10.785932], [4.979759, 2.495223, 10.688289], [3.729253, -1.233151, 9.016727], [8.184509, 4.724247, 9.018106], [5.226471, 0.736095, 9.016538], [4.719053, 4.254109, 9.016925], [1.763752, 0.262626, 9.015323], [5.448771, -0.995259, 7.240367], [7.45747, -2.473811, 7.345698], [4.496095, 5.984294, 7.238804], [6.452494, 4.503098, 7.239891], [3.49353, 0.486364, 7.239546], [4.685887, 4.181498, 5.558189], [1.689539, 0.297731, 5.558451], [3.730213, -1.230851, 5.389892], [8.255159, 4.69406, 5.559846], [5.258585, 0.809045, 5.559375]]}, "relaxed_by_dft_angstrom": {"symbols": ["Co", "Co", "Co", "Co", "Co", "Co", "Co", "Co", "Co", "Co", "Co", "Co", "Co", "Co", "Co", "Co", "Co", "Co", "Co", "Co", "Co", "Co", "Co", "Co", "Co", "Co", "Co", "Co", "Co", "Co", "Co", "Co", "Co", "Co", "Co", "Co", "Co", "Co", "Co", "Co", "Co", "Co", "Co", "Co", "Co", "Co", "Co", "Co", "Co", "Co", "Co", "Co", "Co", "Co", "Co", "Co", "Co", "Co", "Co", "Co", "Co", "Co", "Co", "Co", "Co", "Co", "Co", "Co", "Co", "Co", "Co", "Co", "Co", "Co", "Co", "Co", "Co", "Co", "Co", "Co", "Co", "Co", "Co", "Co", "Co", "Co", "Co", "Co", "Co", "Co", "Co", "Co", "Co", "Co", "Co", "Co", "Co", "Co", "Co", "Co"], "cell": [[7.453895, -2.484632, 0.0], [2.484632, 7.453895, 0.0], [0.041411, -0.082821, 18.012229]], "positions": [[7.574829, 2.418711, 14.557733], [2.432145, 2.408647, 14.555177], [2.541164, 4.8124, 14.54188], [4.997622, 2.438359, 14.390403], [7.501468, 0.018266, 14.568661], [8.760157, 3.667073, 16.238679], [3.775393, 3.638, 16.252567], [6.242209, 1.196888, 16.241998], [1.262055, 1.164891, 16.256473], [1.288668, 3.663792, 16.35432], [2.48478, 7.466717, 0.010639], [7.432556, 0.006865, 0.010212], [7.447611, 2.520779, 0.010316], [2.496038, 2.474037, 0.010935], [2.510206, 4.99364, 0.011153], [1.222444, 1.245851, 1.785334], [1.245297, 3.739597, 1.678866], [8.720533, 3.748169, 1.787261], [3.738557, 3.717602, 1.785328], [6.205424, 1.27712, 1.787202], [2.399749, 2.491655, 3.476951], [2.492056, 4.89271, 3.477289], [2.486952, 7.46588, 3.64385], [7.45224, 0.099365, 3.477366], [7.544876, 2.500732, 3.477572], [2.786984, 5.782823, 12.481741], [7.147217, -0.809918, 12.484297], [6.650999, 2.804309, 12.497594], [8.710272, 1.224636, 12.649071], [3.307243, 2.195138, 12.470813], [6.981502, 1.012804, 10.800795], [1.482753, 2.0117, 10.786907], [8.463848, 2.965188, 10.797476], [2.965526, 3.969527, 10.783001], [7.465246, -2.477787, 10.685154], [8.699212, 1.249433, 9.016606], [3.215365, 2.22967, 9.017033], [2.750897, 5.702629, 9.016929], [7.196454, -0.715217, 9.016311], [6.736006, 2.75362, 9.016092], [2.965117, 3.972084, 7.241911], [4.973826, 2.494118, 7.348379], [6.981194, 1.015268, 7.239984], [1.482923, 2.017292, 7.241917], [8.464552, 2.970443, 7.240043], [7.152775, -0.802818, 5.550295], [6.644372, 2.799658, 5.549956], [8.699845, 1.251672, 5.383395], [3.301175, 2.189917, 5.549879], [2.793218, 5.792469, 5.549673], [2.605566, -0.06592, 14.557733], [7.401409, 4.893279, 14.555177], [5.025795, -0.156864, 14.54188], [2.51299, 7.407622, 14.390403], [5.016837, 4.987529, 14.568661], [3.790894, 1.182442, 16.238679], [6.260024, -1.331263, 16.252567], [3.757577, 6.166151, 16.241998], [6.231318, 3.649522, 16.256473], [6.257931, 6.148423, 16.35432], [4.969412, 2.497453, 0.010639], [4.947925, 4.976129, 0.010212], [2.478348, 0.036147, 0.010316], [7.465301, 4.958669, 0.010935], [4.994838, 0.024376, 0.011153], [6.191707, 3.730483, 1.785334], [6.21456, 6.224229, 1.678866], [3.751269, 1.263538, 1.787261], [6.223189, -1.251661, 1.785328], [3.720792, 6.246383, 1.787202], [7.369012, 4.976286, 3.476951], [4.976688, -0.076554, 3.477289], [4.971583, 2.496616, 3.64385], [4.967609, 5.068629, 3.477366], [2.575613, 0.016101, 3.477572], [5.271616, 0.813559, 12.481741], [4.662586, 4.159346, 12.484297], [1.681735, 0.319677, 12.497594], [3.741009, -1.259995, 12.649071], [8.276506, 4.679769, 12.470813], [4.49687, 5.982068, 10.800795], [6.452016, 4.496331, 10.786907], [3.494584, 0.480557, 10.797476], [5.450158, -0.999736, 10.783001], [4.980614, 2.491477, 10.685154], [3.729948, -1.235199, 9.016606], [8.184628, 4.714302, 9.017033], [5.235528, 0.733366, 9.016929], [4.711823, 4.254047, 9.016311], [1.766742, 0.268989, 9.016092], [5.449749, -0.99718, 7.241911], [7.458458, -2.475146, 7.348379], [4.496562, 5.984532, 7.239984], [6.452186, 4.501924, 7.241917], [3.495288, 0.485811, 7.240043], [4.668143, 4.166445, 5.550295], [1.675108, 0.315026, 5.549956], [3.730581, -1.232959, 5.383395], [8.270438, 4.674549, 5.549879], [5.27785, 0.823206, 5.549673]]}}, {"cell": "Σ5(100) twist boundary with one Pt", "site": "in place of one Co, with the grains slid, 12 neighbours at 2.59–2.61 Å and the next at 3.45, +0.3 µB", "energy_from_the_grain_eV": -0.624, "dft_version": "0.2.0", "k_mesh": [4, 4, 2], "energy_eV": -520551.614692795, "stress_GPa": [[1.4011, -0.0037, 0.0516], [-0.0037, 1.4084, -0.0968], [0.0516, -0.0968, 0.0113]], "total_site_moment_bohr_magnetons": 193.96, "start_made_by": "relaxation in the learned potential PET-OMat", "start_angstrom": {"symbols": ["Co", "Co", "Co", "Co", "Co", "Co", "Co", "Co", "Co", "Co", "Co", "Co", "Co", "Co", "Co", "Co", "Co", "Co", "Co", "Co", "Co", "Co", "Co", "Co", "Co", "Co", "Co", "Co", "Co", "Co", "Co", "Co", "Co", "Co", "Co", "Co", "Co", "Co", "Co", "Co", "Co", "Co", "Co", "Co", "Co", "Co", "Co", "Co", "Co", "Co", "Co", "Co", "Co", "Co", "Co", "Co", "Co", "Co", "Co", "Co", "Co", "Co", "Co", "Co", "Co", "Co", "Co", "Co", "Co", "Co", "Co", "Co", "Co", "Co", "Co", "Co", "Co", "Co", "Co", "Co", "Co", "Co", "Co", "Co", "Co", "Co", "Co", "Co", "Co", "Co", "Co", "Co", "Co", "Co", "Co", "Co", "Co", "Co", "Co", "Pt"], "cell": [[7.453895, -2.484632, 0.0], [2.484632, 7.453895, 0.0], [0.041411, -0.082821, 18.012229]], "positions": [[7.033589, 2.108982, 14.542462], [1.994971, 2.180338, 14.393272], [2.051922, 4.697067, 14.578647], [4.578203, 2.176833, 14.563789], [6.924387, -0.290578, 14.559472], [8.232155, 3.435403, 16.241077], [3.253747, 3.402089, 16.257557], [5.766341, 0.937026, 16.353104], [0.8116, 0.940885, 16.241769], [0.797143, 3.393624, 16.253841], [1.983134, 7.239311, 0.002717], [6.967727, -0.241787, 0.010261], [6.981509, 2.275113, 0.010502], [1.988295, 2.245719, 0.006313], [1.984006, 4.727846, 0.000235], [0.771863, 1.013815, 1.774623], [0.765726, 3.475578, 1.773208], [8.203858, 3.516362, 1.775651], [3.212823, 3.491516, 1.772301], [5.721762, 1.011094, 1.685905], [1.970178, 2.245157, 3.637826], [2.010172, 4.768736, 3.473787], [2.049952, 7.212033, 3.473546], [6.925268, -0.229065, 3.442997], [7.006283, 2.226046, 3.444024], [3.25341, 5.965971, 12.662669], [7.743133, -0.533, 12.478946], [7.223091, 3.056969, 12.486487], [9.156376, 1.439906, 12.492664], [3.69745, 2.520386, 12.511794], [7.434687, 1.241045, 10.798327], [1.996449, 2.246249, 10.701291], [8.969695, 3.249454, 10.818568], [3.470475, 4.250044, 10.805722], [7.961749, -2.251881, 10.810723], [9.190622, 1.523691, 9.036704], [3.745018, 2.493878, 9.03404], [3.239119, 5.972504, 9.038365], [7.682288, -0.49218, 9.037236], [7.216607, 2.985682, 9.037122], [3.459169, 4.259358, 7.260092], [5.474214, 2.748881, 7.284232], [7.459628, 1.249844, 7.283404], [1.989179, 2.249235, 7.364408], [8.971891, 3.26427, 7.258188], [7.791535, -0.568734, 5.550178], [7.261717, 3.118146, 5.550204], [9.139365, 1.465982, 5.558573], [3.637815, 2.550668, 5.545618], [3.25159, 5.992431, 5.383684], [2.063187, -0.374467, 14.543882], [6.964238, 4.664887, 14.392811], [4.536025, -0.27144, 14.57768], [2.091707, 7.147082, 14.564713], [4.441332, 4.677971, 14.560217], [3.2647, 0.951087, 16.242214], [5.737564, -1.565016, 16.258695], [3.281669, 5.90623, 16.349318], [5.781657, 3.423395, 16.242447], [5.768095, 5.878479, 16.25267], [4.465553, 2.268668, 0.009428], [4.480658, 4.725936, 0.003451], [2.01368, -0.212066, 0.00372], [6.95749, 4.730152, 0.006298], [4.470094, -0.243853, 0.006829], [5.740069, 3.510189, 1.776171], [5.723722, 5.958864, 1.771661], [3.222751, 1.030847, 1.776415], [5.698877, -1.489537, 1.773481], [3.237099, 5.98037, 1.676918], [6.940575, 4.73001, 3.638176], [4.464972, -0.225864, 3.440596], [4.508094, 2.273047, 3.440292], [4.415406, 4.770236, 3.476101], [2.008297, -0.284087, 3.475968], [5.738273, 0.996964, 12.659015], [5.258471, 4.436018, 12.479332], [2.257007, 0.572228, 12.488164], [4.190293, -1.044984, 12.491075], [8.667019, 5.005039, 12.511997], [4.949737, 6.211372, 10.803704], [6.965781, 4.73088, 10.700436], [3.999951, 0.765992, 10.813379], [5.954742, -0.720335, 10.800378], [5.477218, 2.718662, 10.805254], [4.218791, -0.966363, 9.036555], [8.720547, 4.975852, 9.034115], [5.723707, 1.003223, 9.039127], [5.191335, 4.479769, 9.037369], [2.24471, 0.495398, 9.037302], [5.959832, -0.738511, 7.282356], [7.975297, -2.248944, 7.261578], [4.947088, 6.203112, 7.260686], [6.958384, 4.733919, 7.364886], [3.974039, 0.76367, 7.280422], [5.238151, 4.416409, 5.559453], [2.276827, 0.565239, 5.558563], [4.154177, -1.087983, 5.549202], [8.675918, 5.018255, 5.555284], [5.73641, 1.02189, 5.353145]]}, "relaxed_by_dft_angstrom": {"symbols": ["Co", "Co", "Co", "Co", "Co", "Co", "Co", "Co", "Co", "Co", "Co", "Co", "Co", "Co", "Co", "Co", "Co", "Co", "Co", "Co", "Co", "Co", "Co", "Co", "Co", "Co", "Co", "Co", "Co", "Co", "Co", "Co", "Co", "Co", "Co", "Co", "Co", "Co", "Co", "Co", "Co", "Co", "Co", "Co", "Co", "Co", "Co", "Co", "Co", "Co", "Co", "Co", "Co", "Co", "Co", "Co", "Co", "Co", "Co", "Co", "Co", "Co", "Co", "Co", "Co", "Co", "Co", "Co", "Co", "Co", "Co", "Co", "Co", "Co", "Co", "Co", "Co", "Co", "Co", "Co", "Co", "Co", "Co", "Co", "Co", "Co", "Co", "Co", "Co", "Co", "Co", "Co", "Co", "Co", "Co", "Co", "Co", "Co", "Co", "Pt"], "cell": [[7.453895, -2.484632, 0.0], [2.484632, 7.453895, 0.0], [0.041411, -0.082821, 18.012229]], "positions": [[7.017374, 2.090447, 14.549157], [2.016027, 2.192409, 14.393972], [2.039196, 4.741913, 14.575622], [4.59465, 2.180293, 14.565022], [6.911859, -0.315502, 14.563657], [8.233695, 3.440554, 16.242189], [3.253832, 3.40834, 16.254941], [5.764123, 0.939241, 16.354604], [0.81271, 0.942414, 16.241094], [0.79708, 3.398078, 16.254206], [1.988769, 7.247991, 0.002531], [6.972257, -0.249342, 0.00928], [6.985207, 2.269526, 0.009982], [1.99228, 2.257915, 0.005639], [1.972243, 4.740939, 0.002102], [0.778098, 1.015915, 1.771904], [0.767076, 3.481872, 1.770666], [8.204831, 3.52671, 1.77483], [3.209078, 3.498694, 1.773041], [5.720296, 1.015861, 1.678406], [1.99226, 2.253079, 3.638256], [1.985943, 4.82181, 3.481089], [2.0761, 7.236958, 3.481795], [6.915524, -0.237433, 3.425276], [6.973694, 2.20566, 3.429307], [3.243083, 5.948911, 12.662186], [7.774766, -0.537917, 12.478699], [7.252504, 3.046476, 12.485949], [9.133712, 1.430069, 12.495821], [3.671099, 2.548061, 12.504558], [7.436813, 1.235807, 10.794797], [1.996081, 2.242982, 10.702935], [8.967184, 3.246983, 10.817411], [3.468772, 4.246588, 10.806841], [7.963907, -2.253472, 10.811659], [9.189559, 1.519704, 9.039364], [3.747896, 2.504346, 9.034423], [3.231399, 5.968222, 9.033791], [7.688806, -0.505384, 9.03612], [7.221547, 2.971422, 9.035583], [3.468265, 4.255043, 7.258678], [5.480982, 2.739949, 7.2814], [7.455539, 1.236796, 7.281666], [1.989027, 2.244516, 7.361644], [8.970462, 3.249063, 7.258544], [7.797037, -0.568559, 5.547364], [7.283501, 3.084682, 5.552018], [9.137177, 1.444104, 5.561551], [3.634609, 2.569416, 5.551287], [3.235093, 5.975462, 5.385633], [2.047482, -0.392558, 14.549284], [6.985459, 4.676739, 14.393927], [4.523099, -0.225798, 14.575706], [2.108338, 7.149203, 14.565014], [4.428883, 4.654397, 14.563454], [3.265471, 0.955885, 16.243779], [5.738553, -1.55983, 16.25656], [3.27966, 5.908494, 16.349311], [5.781954, 3.425942, 16.24229], [5.76752, 5.882486, 16.252856], [4.468516, 2.280388, 0.008724], [4.482645, 4.721197, 0.003165], [2.014429, -0.2202, 0.003796], [6.961367, 4.742152, 0.00574], [4.455421, -0.233409, 0.008313], [5.739022, 3.514081, 1.772261], [5.722075, 5.957563, 1.770835], [3.221786, 1.034143, 1.773522], [5.70191, -1.484989, 1.772077], [3.235627, 5.985085, 1.68126], [6.961553, 4.737782, 3.638621], [4.467739, -0.180865, 3.42804], [4.528643, 2.269055, 3.431212], [4.398623, 4.734337, 3.477583], [2.002321, -0.310089, 3.478673], [5.727632, 0.97954, 12.658734], [5.290367, 4.429278, 12.480383], [2.285821, 0.562072, 12.488137], [4.166708, -1.054666, 12.493947], [8.640399, 5.034997, 12.506489], [4.95162, 6.205161, 10.801055], [6.965173, 4.727737, 10.702905], [3.997713, 0.762052, 10.811241], [5.953556, -0.723117, 10.800539], [5.479046, 2.716019, 10.805515], [4.212563, -0.96849, 9.035319], [8.720603, 4.981062, 9.038681], [5.715709, 0.998594, 9.042128], [5.200579, 4.471595, 9.040314], [2.244835, 0.483382, 9.040055], [5.953434, -0.738047, 7.279653], [7.965711, -2.252233, 7.261059], [4.948195, 6.205995, 7.260872], [6.958262, 4.729428, 7.361926], [3.978092, 0.764621, 7.279474], [5.274846, 4.422805, 5.561851], [2.294402, 0.561497, 5.565122], [4.147636, -1.077408, 5.547949], [8.642283, 5.031681, 5.565057], [5.717797, 1.003478, 5.378151]]}}, {"cell": "Σ5(100) twist boundary with one Pt", "site": "in place of one Co, 0.1 Å from site 6, with like sites only 2.45 Å apart, 12 neighbours at 2.48–2.59 Å and the next at 3.45, +0.4 µB", "energy_from_the_grain_eV": -0.221, "dft_version": "0.2.0", "k_mesh": [4, 4, 2], "energy_eV": -520551.20605331985, "stress_GPa": [[1.1452, -0.0079, 0.0109], [-0.0079, 1.1076, 0.0904], [0.0109, 0.0904, -0.2268]], "total_site_moment_bohr_magnetons": 194.09, "start_made_by": "relaxation in the learned potential PET-OMat", "start_angstrom": {"symbols": ["Co", "Co", "Co", "Co", "Co", "Co", "Co", "Co", "Co", "Co", "Co", "Co", "Co", "Co", "Co", "Co", "Co", "Co", "Co", "Co", "Co", "Co", "Co", "Co", "Co", "Co", "Co", "Co", "Co", "Co", "Co", "Co", "Co", "Co", "Co", "Co", "Co", "Co", "Co", "Co", "Co", "Co", "Co", "Co", "Co", "Co", "Co", "Co", "Co", "Co", "Co", "Co", "Co", "Co", "Co", "Pt", "Co", "Co", "Co", "Co", "Co", "Co", "Co", "Co", "Co", "Co", "Co", "Co", "Co", "Co", "Co", "Co", "Co", "Co", "Co", "Co", "Co", "Co", "Co", "Co", "Co", "Co", "Co", "Co", "Co", "Co", "Co", "Co", "Co", "Co", "Co", "Co", "Co", "Co", "Co", "Co", "Co", "Co", "Co", "Co"], "cell": [[7.453895, -2.484632, 0.0], [2.484632, 7.453895, 0.0], [0.041411, -0.082821, 18.012229]], "positions": [[7.587243, 2.361645, 14.563438], [2.405271, 2.407829, 14.500734], [2.55452, 4.796799, 14.52658], [5.049563, 2.456064, 14.345696], [7.517968, -0.026532, 14.570373], [8.760069, 3.619014, 16.245038], [3.782256, 3.6602, 16.261882], [6.31797, 1.133583, 16.254399], [1.223074, 1.129746, 16.259694], [1.314519, 3.626695, 16.363716], [2.481023, 7.424024, 0.028752], [7.445722, -0.037881, 0.03113], [7.467564, 2.466769, 0.032541], [2.488196, 2.450806, 0.058096], [2.516921, 4.958531, 0.03257], [1.228489, 1.199338, 1.795936], [1.259131, 3.70076, 1.708058], [8.726812, 3.701669, 1.821919], [3.743058, 3.675455, 1.806457], [6.214024, 1.227952, 1.810391], [2.403483, 2.438101, 3.496113], [2.507151, 4.847433, 3.514048], [2.484772, 7.438817, 3.661317], [7.470727, 0.051463, 3.481492], [7.542661, 2.44842, 3.491061], [2.785837, 5.832786, 12.48251], [7.140177, -0.748558, 12.462253], [6.666252, 2.861278, 12.504634], [8.7014, 1.266291, 12.635447], [3.300931, 2.255671, 12.436198], [6.975586, 1.070694, 10.797899], [1.476132, 2.070413, 10.766694], [8.463811, 3.023858, 10.800289], [2.960487, 4.027686, 10.771927], [7.462414, -2.422806, 10.681554], [8.691895, 1.307235, 9.015347], [3.214199, 2.283739, 9.016617], [2.745412, 5.757623, 9.015392], [7.189321, -0.65971, 9.01447], [6.735707, 2.807292, 9.0153], [2.959188, 4.026881, 7.253979], [4.977588, 2.546028, 7.352767], [6.974851, 1.070813, 7.23912], [1.478348, 2.069878, 7.254833], [8.458906, 3.022195, 7.236137], [7.144993, -0.755067, 5.569076], [6.642969, 2.865245, 5.543105], [8.692229, 1.282177, 5.396975], [3.300533, 2.254714, 5.573454], [2.788053, 5.841094, 5.557154], [2.540393, -0.165735, 14.503754], [7.381674, 4.793873, 14.545202], [5.087609, -0.282815, 14.456504], [2.48117, 7.401107, 14.387767], [5.023919, 4.936239, 14.580536], [3.805559, 1.130971, 16.201738], [6.25243, -1.389125, 16.271886], [3.74861, 6.133205, 16.254465], [6.239159, 3.585482, 16.292436], [6.263395, 6.045446, 16.35483], [5.000103, 2.468783, 0.062817], [4.953206, 4.934237, 0.035581], [2.46398, -0.030093, 0.052027], [7.468349, 4.901133, 0.033241], [5.023945, -0.051891, 0.058621], [6.201646, 3.683564, 1.802436], [6.227345, 6.177129, 1.702927], [3.759581, 1.21498, 1.816784], [6.229817, -1.301171, 1.809476], [3.720118, 6.201212, 1.812897], [7.370171, 4.924026, 3.503811], [4.9925, -0.120677, 3.507287], [4.969227, 2.469968, 3.655032], [4.982688, 5.023897, 3.480341], [2.573736, -0.034794, 3.484612], [5.254577, 0.859667, 12.464388], [4.657944, 4.204716, 12.468941], [1.670251, 0.390844, 12.483673], [3.721282, -1.239378, 12.623288], [8.271701, 4.75657, 12.456697], [4.486744, 6.034635, 10.794015], [6.449071, 4.543386, 10.774481], [3.484964, 0.530797, 10.792504], [5.440956, -0.944632, 10.767168], [4.984652, 2.546077, 10.683066], [3.721353, -1.181684, 9.015564], [8.182536, 4.766871, 9.014789], [5.22944, 0.788972, 9.016282], [4.706658, 4.307561, 9.015304], [1.763128, 0.322611, 9.015712], [5.44153, -0.94115, 7.254248], [7.462302, -2.421783, 7.353193], [4.490876, 6.039946, 7.238851], [6.446883, 4.553676, 7.25388], [3.488932, 0.538846, 7.238108], [4.661301, 4.213371, 5.567058], [1.674514, 0.381533, 5.541286], [3.721049, -1.199432, 5.39599], [8.269779, 4.739845, 5.577097], [5.272065, 0.870843, 5.553831]]}, "relaxed_by_dft_angstrom": {"symbols": ["Co", "Co", "Co", "Co", "Co", "Co", "Co", "Co", "Co", "Co", "Co", "Co", "Co", "Co", "Co", "Co", "Co", "Co", "Co", "Co", "Co", "Co", "Co", "Co", "Co", "Co", "Co", "Co", "Co", "Co", "Co", "Co", "Co", "Co", "Co", "Co", "Co", "Co", "Co", "Co", "Co", "Co", "Co", "Co", "Co", "Co", "Co", "Co", "Co", "Co", "Co", "Co", "Co", "Co", "Co", "Pt", "Co", "Co", "Co", "Co", "Co", "Co", "Co", "Co", "Co", "Co", "Co", "Co", "Co", "Co", "Co", "Co", "Co", "Co", "Co", "Co", "Co", "Co", "Co", "Co", "Co", "Co", "Co", "Co", "Co", "Co", "Co", "Co", "Co", "Co", "Co", "Co", "Co", "Co", "Co", "Co", "Co", "Co", "Co", "Co"], "cell": [[7.453895, -2.484632, 0.0], [2.484632, 7.453895, 0.0], [0.041411, -0.082821, 18.012229]], "positions": [[7.588466, 2.356852, 14.569171], [2.413396, 2.406159, 14.513179], [2.551389, 4.810519, 14.531151], [5.045106, 2.453989, 14.343854], [7.516847, -0.032837, 14.574856], [8.758465, 3.625121, 16.244647], [3.781355, 3.663327, 16.259081], [6.316937, 1.140167, 16.250685], [1.223924, 1.135495, 16.261107], [1.313976, 3.631227, 16.365545], [2.478521, 7.432425, 0.029113], [7.445658, -0.030116, 0.033644], [7.467514, 2.470743, 0.034427], [2.490107, 2.452206, 0.053811], [2.514917, 4.964974, 0.034845], [1.225763, 1.207819, 1.796743], [1.257753, 3.706254, 1.70703], [8.726136, 3.710021, 1.822148], [3.741971, 3.683901, 1.807865], [6.213697, 1.237245, 1.810351], [2.406017, 2.445504, 3.496333], [2.506251, 4.861268, 3.508947], [2.487308, 7.449658, 3.664448], [7.46822, 0.057671, 3.482027], [7.538662, 2.455942, 3.488296], [2.784414, 5.827054, 12.479056], [7.140107, -0.746749, 12.463871], [6.672625, 2.860494, 12.504787], [8.704598, 1.261042, 12.634508], [3.29979, 2.260573, 12.44133], [6.975411, 1.06688, 10.79907], [1.476997, 2.064398, 10.767213], [8.464778, 3.019962, 10.799566], [2.962053, 4.022475, 10.77062], [7.464079, -2.428811, 10.679278], [8.693244, 1.298499, 9.014894], [3.218512, 2.278553, 9.016416], [2.745414, 5.752745, 9.014883], [7.192273, -0.666689, 9.014673], [6.736451, 2.798889, 9.014548], [2.961035, 4.017929, 7.254852], [4.977881, 2.538878, 7.350727], [6.975878, 1.061765, 7.238931], [1.479932, 2.06171, 7.255272], [8.460563, 3.014886, 7.237026], [7.149128, -0.758325, 5.567539], [6.648338, 2.852968, 5.548881], [8.696639, 1.273798, 5.395722], [3.298917, 2.250536, 5.575034], [2.783547, 5.829375, 5.562358], [2.521387, -0.165737, 14.514907], [7.381791, 4.791238, 14.542691], [5.084702, -0.267686, 14.471293], [2.478512, 7.400209, 14.386579], [5.020337, 4.934478, 14.581133], [3.809795, 1.135288, 16.190634], [6.249906, -1.386544, 16.269534], [3.74418, 6.135866, 16.258024], [6.237896, 3.588532, 16.286926], [6.260553, 6.051994, 16.354793], [4.993556, 2.473258, 0.060937], [4.954737, 4.937989, 0.036167], [2.467976, -0.022903, 0.045201], [7.467598, 4.907167, 0.032923], [5.017132, -0.043559, 0.055224], [6.200547, 3.693164, 1.799854], [6.224629, 6.183095, 1.702483], [3.758389, 1.223202, 1.821977], [6.227516, -1.291635, 1.809849], [3.720872, 6.208115, 1.81074], [7.372479, 4.932156, 3.502881], [4.988905, -0.106324, 3.501825], [4.972662, 2.480878, 3.658114], [4.982353, 5.027623, 3.480238], [2.565654, -0.029881, 3.48069], [5.250031, 0.850677, 12.461184], [4.664726, 4.208293, 12.465468], [1.672738, 0.384982, 12.479953], [3.720881, -1.238024, 12.624261], [8.270843, 4.757666, 12.452626], [4.488746, 6.030544, 10.791946], [6.450137, 4.540365, 10.770669], [3.485535, 0.529427, 10.794622], [5.442823, -0.949081, 10.76531], [4.984981, 2.541105, 10.683849], [3.723272, -1.187936, 9.014265], [8.186419, 4.761794, 9.01433], [5.229423, 0.785266, 9.015933], [4.709734, 4.300567, 9.014513], [1.764666, 0.315429, 9.01348], [5.444153, -0.94933, 7.254696], [7.461976, -2.429093, 7.35112], [4.492433, 6.03137, 7.238254], [6.448689, 4.545761, 7.254067], [3.490913, 0.53153, 7.237066], [4.664303, 4.211036, 5.566707], [1.680829, 0.370051, 5.546556], [3.725782, -1.209246, 5.393578], [8.267608, 4.735498, 5.578043], [5.26756, 0.858805, 5.55851]]}}], "run_times": ["r²SCAN equation of state in the DFT code (1 atoms): 20 s on 16 vCPUs (Intel Xeon).", "vibrations with the learned potential PET-OMat (108 atoms): 93 s on 16 vCPUs (AMD EPYC).", "search for sites, and vibrations, with the learned potential PET-OMat, 4 runs (88 to 108 atoms): 104 to 177 s each on 16 vCPUs (AMD EPYC, Intel Xeon).", "r²SCAN relaxation, 2 runs (108 atoms): 507 to 1,167 s each on 16 vCPUs (AMD EPYC).", "search for the boundary's structure with the learned potential PET-OMat, 3 runs (88 to 100 atoms): 51 to 63 s each on 16 vCPUs (AMD EPYC).", "r²SCAN relaxation, 9 runs (88 to 100 atoms): 666 to 4,507 s each on 60 vCPUs (AMD EPYC, Intel Xeon)."]}